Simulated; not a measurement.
{"series": "XPS shifts: single H atoms in oxygen vacancies in amorphous InGaZnO₄ of low density (4.75 g/cm³)", "what_changes": "the site", "about": "These values are gathered from the members' own records, and the series may have further members that aren't given here. A pair of members is compared in the methods that have both. The methods disagree on it if two put it in opposite orders, each by more than any stated margin, and it's otherwise too close to tell if one is within that margin. Signs are counted likewise. A percentage is null where the mean size is within the margin. Agreement between methods doesn't show that they're right.", "quantities": [{"quantity": "the change from the perfect film in the mean initial-state shift of the O within 4 Å of the defect at charge −1 (with two electrons trapped on metals), in eV", "methods_and_checks": ["Plane-wave PAW DFT in VASP 6.6.1, with the potentials In_d, Ga_d_GW, Zn, O and H, at 450 eV, in a periodic amorphous cell of about 72 metal atoms, made self-consistent at the one k-point (¼, ¼, ¼). Each run begins with a rough one in PBEsol, which in a charged cell gives a BRMIX warning, as it starts from neutral atoms. Every run is a single point at a structure that r²SCAN relaxed in our DFT code, in a cell that a learned potential had quenched. A defect's structure is a minimum from a search about one site. It needn't be the lowest there, nor its charge the stable one. The cell has one defect for about 100 O, and a uniform background cancels any charge. Its O are matched to the perfect film's by the least movement, which also names any vacant site, and a distance from the defect is from the nearest of that site and its H. r²SCAN and LAK are meta-GGAs, and HSE06 is a screened hybrid. A shift is a core electron's binding energy, as XPS sees it, less its element's mean in the perfect cell. An initial-state shift has no hole, and is that of the depth of r²SCAN's 1s level, for the metals too. A shift with the hole comes from the cost in total energy of taking an electron from one atom's O 1s, In 3d, Ga 2p or Zn 2p shell and out of the cell, while the valence electrons relax, without spin, and the atoms and the other core electrons are held. That cost less the 1s level's depth is set against its mean over eight O, or two atoms of that metal, drawn at random from the perfect cell, and the difference is added to the initial-state shift. A defect's cell is aligned with the perfect one on the levels of the half of the atoms that lie furthest from the defect. The atoms described are any hydroxyl's O, the nearest metal to any H on metal and, where electrons are trapped, the nearby metal or pair of metals whose spheres gain most s electrons in r²SCAN. Beside an H, those must also match the metals that hold the electrons in our DFT code. If that leaves no O or no metal, the most changed one is added, which is that within 4 Å whose 1s level the defect moves most, up or down. In, Ga and Zn count as bonded to O within 2.65, 2.35 and 2.5 Å, and to H within 2.45, 2.2 and 2.25, and H to O within 1.3. An initial-state shift can have the wrong sign beside a defect: in our first 450 or so defects, r²SCAN's hole added 0.4 to 1.0 eV at a hydroxyl, and took 0.3 to 1.0 eV from a metal with trapped electrons, 0.2 ± 0.1 from a hydride's metal and 0.1 ± 0.2 from an O beside a vacancy. Beside a charged defect that was alone, with no free carriers, the shifts would be roughly 0.2 eV higher for each positive charge and lower for each negative one, which can be 100% of them, and that isn't added. The few drawn atoms leave the zero of the shifts with a hole unsure by about 0.04 eV, or 8% of a shift of 0.5 eV. In five defects' cells, a cutoff of 600 eV or four k-points moved r²SCAN's shifts by at most 0.01 eV, or 2% of their mean size. Between gases, such shifts were within about 5% of those of PySCF with all electrons, though each metal had only two or three gases. No larger cell was tried, and no second code has repeated a film. Against hydroxyls' measured O 1s shifts in eight crystalline hydroxides and oxyhydroxides, r²SCAN's were 14% (0.16 eV) off on average, mostly too small, which passes our bar of 25%. LAK's and HSE06's were 12% off. In amorphous InGaZnO₄, ZnGa₂O₄ and ZnAl₂O₄, seven separations of O 1s from a metal's line, less the same in that metal's own oxide, were 92% (0.23 eV) off in r²SCAN, which misses that bar, though the sources themselves scatter by 0.1 to 0.3 eV. The shifts of metal–metal bonds in GaSe and InSe had the right sign and were 33% too small, but are too few for a test. No shift at a vacancy or a hydride was checked."], "members": [{"member": "cell 1, site 100", "note": "Its form is shallow in r²SCAN, and may ionise in a larger cell. Its form lies over another that a wider search found at its site. Its form is of a sort that in HSE06 is almost never as stable as charge +1, except in Ga-rich films with no In.", "r²SCAN": -0.2}, {"member": "cell 1, site 143", "note": "Its form is of a sort that in HSE06 is almost never as stable as charge +1, except in Ga-rich films with no In.", "r²SCAN": 0.17}, {"member": "cell 1, site 149", "note": "Its form is of a sort that in HSE06 is almost never as stable as charge +1, except in Ga-rich films with no In.", "r²SCAN": -0.3}, {"member": "cell 2, site 110", "note": "Its form is of a sort that in HSE06 is almost never as stable as charge +1, except in Ga-rich films with no In. Its form relaxes to another structure in HSE06.", "r²SCAN": -0.23}, {"member": "cell 2, site 127", "note": "Its form is of a sort that in HSE06 is almost never as stable as charge +1, except in Ga-rich films with no In.", "r²SCAN": -0.18}, {"member": "cell 2, site 135", "note": "Its form is of a sort that in HSE06 is almost never as stable as charge +1, except in Ga-rich films with no In.", "r²SCAN": -0.03}, {"member": "cell 3, site 119", "note": "Its form is shallow in r²SCAN, and may ionise in a larger cell. Its form is of a sort that in HSE06 is almost never as stable as charge +1, except in Ga-rich films with no In.", "r²SCAN": 0.1}, {"member": "cell 3, site 133", "note": "Its form is of a sort that in HSE06 is almost never as stable as charge +1, except in Ga-rich films with no In.", "r²SCAN": -0.05}, {"member": "cell 3, site 135", "note": "Its form is shallow in r²SCAN, and may ionise in a larger cell. Its form lies over another that a wider search found at its site. Its form is of a sort that in HSE06 is almost never as stable as charge +1, except in Ga-rich films with no In.", "r²SCAN": 0.0}, {"member": "cell 4, site 149", "note": "Its form is of a sort that in HSE06 is almost never as stable as charge +1, except in Ga-rich films with no In.", "r²SCAN": -0.39}, {"member": "cell 4, site 166", "note": "Its form is shallow in r²SCAN, and may ionise in a larger cell. Its form lies over another that a wider search found at its site. Its form is of a sort that in HSE06 is almost never as stable as charge +1, except in Ga-rich films with no In.", "r²SCAN": 0.0}, {"member": "cell 4, site 97", "note": "Its form is of a sort that in HSE06 is almost never as stable as charge +1, except in Ga-rich films with no In.", "r²SCAN": -0.17}, {"member": "cell 5, site 116", "note": "Its form is shallow in r²SCAN, and may ionise in a larger cell. Its form lies over another that a wider search found at its site. Its form is of a sort that in HSE06 is almost never as stable as charge +1, except in Ga-rich films with no In."}, {"member": "cell 5, site 116, from a later search", "note": "Its form is shallow in r²SCAN, and may ionise in a larger cell. Its form is of a sort that in HSE06 is almost never as stable as charge +1, except in Ga-rich films with no In.", "r²SCAN": -0.07}, {"member": "cell 5, site 150", "note": "Its form is shallow in r²SCAN, and may ionise in a larger cell. Its form is of a sort that in HSE06 is almost never as stable as charge +1, except in Ga-rich films with no In.", "r²SCAN": -0.26}, {"member": "cell 5, site 161", "note": "Its form is of a sort that in HSE06 is almost never as stable as charge +1, except in Ga-rich films with no In.", "r²SCAN": -0.23}, {"member": "cell 6, site 102", "note": "Its form is shallow in r²SCAN, and may ionise in a larger cell. Its form leaves a lasting rearrangement of the film. Its form is of a sort that in HSE06 is almost never as stable as charge +1, except in Ga-rich films with no In.", "r²SCAN": 0.02}, {"member": "cell 6, site 164", "note": "Its form is shallow in r²SCAN, and may ionise in a larger cell. Its form is of a sort that in HSE06 is almost never as stable as charge +1, except in Ga-rich films with no In.", "r²SCAN": -0.09}, {"member": "cell 6, site 84", "note": "Its form lies over another that a wider search found at its site. Its form is of a sort that in HSE06 is almost never as stable as charge +1, except in Ga-rich films with no In.", "r²SCAN": -0.16}, {"member": "cell 7, site 130", "note": "Its form is shallow in r²SCAN, and may ionise in a larger cell. Its form is of a sort that in HSE06 is almost never as stable as charge +1, except in Ga-rich films with no In.", "r²SCAN": -0.02}, {"member": "cell 7, site 148", "note": "Its form is shallow in r²SCAN, and may ionise in a larger cell. Its form lies over another that a wider search found at its site. Its form is of a sort that in HSE06 is almost never as stable as charge +1, except in Ga-rich films with no In.", "r²SCAN": -0.19}, {"member": "cell 7, site 149", "note": "Its form is of a sort that in HSE06 is almost never as stable as charge +1, except in Ga-rich films with no In.", "r²SCAN": -0.06}, {"member": "cell 8, site 141", "note": "Its form is shallow in r²SCAN, and may ionise in a larger cell. Its form is of a sort that in HSE06 is almost never as stable as charge +1, except in Ga-rich films with no In."}, {"member": "cell 8, site 152", "note": "Its form is of a sort that in HSE06 is almost never as stable as charge +1, except in Ga-rich films with no In."}, {"member": "cell 8, site 99", "note": "Its form is shallow in r²SCAN, and may ionise in a larger cell. Its form leaves a lasting rearrangement of the film. Its form lies over another that a wider search found at its site. Its form is of a sort that in HSE06 is almost never as stable as charge +1, except in Ga-rich films with no In.", "r²SCAN": -0.2}, {"member": "cell 8, site 99, from a later search", "note": "Its form is shallow in r²SCAN, and may ionise in a larger cell. Its form is of a sort that in HSE06 is almost never as stable as charge +1, except in Ga-rich films with no In.", "r²SCAN": -0.06}]}, {"quantity": "the change from the perfect film in the number of the cell's O with an initial-state shift of over +0.8 eV at charge −1 (with two electrons trapped on metals)", "methods_and_checks": ["Plane-wave PAW DFT in VASP 6.6.1, with the potentials In_d, Ga_d_GW, Zn, O and H, at 450 eV, in a periodic amorphous cell of about 72 metal atoms, made self-consistent at the one k-point (¼, ¼, ¼). Each run begins with a rough one in PBEsol, which in a charged cell gives a BRMIX warning, as it starts from neutral atoms. Every run is a single point at a structure that r²SCAN relaxed in our DFT code, in a cell that a learned potential had quenched. A defect's structure is a minimum from a search about one site. It needn't be the lowest there, nor its charge the stable one. The cell has one defect for about 100 O, and a uniform background cancels any charge. Its O are matched to the perfect film's by the least movement, which also names any vacant site, and a distance from the defect is from the nearest of that site and its H. r²SCAN and LAK are meta-GGAs, and HSE06 is a screened hybrid. A shift is a core electron's binding energy, as XPS sees it, less its element's mean in the perfect cell. An initial-state shift has no hole, and is that of the depth of r²SCAN's 1s level, for the metals too. A shift with the hole comes from the cost in total energy of taking an electron from one atom's O 1s, In 3d, Ga 2p or Zn 2p shell and out of the cell, while the valence electrons relax, without spin, and the atoms and the other core electrons are held. That cost less the 1s level's depth is set against its mean over eight O, or two atoms of that metal, drawn at random from the perfect cell, and the difference is added to the initial-state shift. A defect's cell is aligned with the perfect one on the levels of the half of the atoms that lie furthest from the defect. The atoms described are any hydroxyl's O, the nearest metal to any H on metal and, where electrons are trapped, the nearby metal or pair of metals whose spheres gain most s electrons in r²SCAN. Beside an H, those must also match the metals that hold the electrons in our DFT code. If that leaves no O or no metal, the most changed one is added, which is that within 4 Å whose 1s level the defect moves most, up or down. In, Ga and Zn count as bonded to O within 2.65, 2.35 and 2.5 Å, and to H within 2.45, 2.2 and 2.25, and H to O within 1.3. An initial-state shift can have the wrong sign beside a defect: in our first 450 or so defects, r²SCAN's hole added 0.4 to 1.0 eV at a hydroxyl, and took 0.3 to 1.0 eV from a metal with trapped electrons, 0.2 ± 0.1 from a hydride's metal and 0.1 ± 0.2 from an O beside a vacancy. Beside a charged defect that was alone, with no free carriers, the shifts would be roughly 0.2 eV higher for each positive charge and lower for each negative one, which can be 100% of them, and that isn't added. The few drawn atoms leave the zero of the shifts with a hole unsure by about 0.04 eV, or 8% of a shift of 0.5 eV. In five defects' cells, a cutoff of 600 eV or four k-points moved r²SCAN's shifts by at most 0.01 eV, or 2% of their mean size. Between gases, such shifts were within about 5% of those of PySCF with all electrons, though each metal had only two or three gases. No larger cell was tried, and no second code has repeated a film. Against hydroxyls' measured O 1s shifts in eight crystalline hydroxides and oxyhydroxides, r²SCAN's were 14% (0.16 eV) off on average, mostly too small, which passes our bar of 25%. LAK's and HSE06's were 12% off. In amorphous InGaZnO₄, ZnGa₂O₄ and ZnAl₂O₄, seven separations of O 1s from a metal's line, less the same in that metal's own oxide, were 92% (0.23 eV) off in r²SCAN, which misses that bar, though the sources themselves scatter by 0.1 to 0.3 eV. The shifts of metal–metal bonds in GaSe and InSe had the right sign and were 33% too small, but are too few for a test. No shift at a vacancy or a hydride was checked."], "members": [{"member": "cell 1, site 100", "note": "Its form is shallow in r²SCAN, and may ionise in a larger cell. Its form lies over another that a wider search found at its site. Its form is of a sort that in HSE06 is almost never as stable as charge +1, except in Ga-rich films with no In.", "r²SCAN": 1.0}, {"member": "cell 1, site 143", "note": "Its form is of a sort that in HSE06 is almost never as stable as charge +1, except in Ga-rich films with no In.", "r²SCAN": 1.0}, {"member": "cell 1, site 149", "note": "Its form is of a sort that in HSE06 is almost never as stable as charge +1, except in Ga-rich films with no In.", "r²SCAN": 0.0}, {"member": "cell 2, site 110", "note": "Its form is of a sort that in HSE06 is almost never as stable as charge +1, except in Ga-rich films with no In. Its form relaxes to another structure in HSE06.", "r²SCAN": -2.0}, {"member": "cell 2, site 127", "note": "Its form is of a sort that in HSE06 is almost never as stable as charge +1, except in Ga-rich films with no In.", "r²SCAN": -1.0}, {"member": "cell 2, site 135", "note": "Its form is of a sort that in HSE06 is almost never as stable as charge +1, except in Ga-rich films with no In.", "r²SCAN": -2.0}, {"member": "cell 3, site 119", "note": "Its form is shallow in r²SCAN, and may ionise in a larger cell. Its form is of a sort that in HSE06 is almost never as stable as charge +1, except in Ga-rich films with no In.", "r²SCAN": -1.0}, {"member": "cell 3, site 133", "note": "Its form is of a sort that in HSE06 is almost never as stable as charge +1, except in Ga-rich films with no In.", "r²SCAN": 0.0}, {"member": "cell 3, site 135", "note": "Its form is shallow in r²SCAN, and may ionise in a larger cell. Its form lies over another that a wider search found at its site. Its form is of a sort that in HSE06 is almost never as stable as charge +1, except in Ga-rich films with no In.", "r²SCAN": 0.0}, {"member": "cell 4, site 149", "note": "Its form is of a sort that in HSE06 is almost never as stable as charge +1, except in Ga-rich films with no In.", "r²SCAN": -2.0}, {"member": "cell 4, site 166", "note": "Its form is shallow in r²SCAN, and may ionise in a larger cell. Its form lies over another that a wider search found at its site. Its form is of a sort that in HSE06 is almost never as stable as charge +1, except in Ga-rich films with no In.", "r²SCAN": 1.0}, {"member": "cell 4, site 97", "note": "Its form is of a sort that in HSE06 is almost never as stable as charge +1, except in Ga-rich films with no In.", "r²SCAN": 1.0}, {"member": "cell 5, site 116", "note": "Its form is shallow in r²SCAN, and may ionise in a larger cell. Its form lies over another that a wider search found at its site. Its form is of a sort that in HSE06 is almost never as stable as charge +1, except in Ga-rich films with no In.", "r²SCAN": 0.0}, {"member": "cell 5, site 116, from a later search", "note": "Its form is shallow in r²SCAN, and may ionise in a larger cell. Its form is of a sort that in HSE06 is almost never as stable as charge +1, except in Ga-rich films with no In.", "r²SCAN": -1.0}, {"member": "cell 5, site 150", "note": "Its form is shallow in r²SCAN, and may ionise in a larger cell. Its form is of a sort that in HSE06 is almost never as stable as charge +1, except in Ga-rich films with no In.", "r²SCAN": -1.0}, {"member": "cell 5, site 161", "note": "Its form is of a sort that in HSE06 is almost never as stable as charge +1, except in Ga-rich films with no In.", "r²SCAN": 0.0}, {"member": "cell 6, site 102", "note": "Its form is shallow in r²SCAN, and may ionise in a larger cell. Its form leaves a lasting rearrangement of the film. Its form is of a sort that in HSE06 is almost never as stable as charge +1, except in Ga-rich films with no In.", "r²SCAN": 0.0}, {"member": "cell 6, site 164", "note": "Its form is shallow in r²SCAN, and may ionise in a larger cell. Its form is of a sort that in HSE06 is almost never as stable as charge +1, except in Ga-rich films with no In.", "r²SCAN": 1.0}, {"member": "cell 6, site 84", "note": "Its form lies over another that a wider search found at its site. Its form is of a sort that in HSE06 is almost never as stable as charge +1, except in Ga-rich films with no In.", "r²SCAN": -1.0}, {"member": "cell 7, site 130", "note": "Its form is shallow in r²SCAN, and may ionise in a larger cell. Its form is of a sort that in HSE06 is almost never as stable as charge +1, except in Ga-rich films with no In.", "r²SCAN": 0.0}, {"member": "cell 7, site 148", "note": "Its form is shallow in r²SCAN, and may ionise in a larger cell. Its form lies over another that a wider search found at its site. Its form is of a sort that in HSE06 is almost never as stable as charge +1, except in Ga-rich films with no In.", "r²SCAN": 0.0}, {"member": "cell 7, site 149", "note": "Its form is of a sort that in HSE06 is almost never as stable as charge +1, except in Ga-rich films with no In.", "r²SCAN": 1.0}, {"member": "cell 8, site 141", "note": "Its form is shallow in r²SCAN, and may ionise in a larger cell. Its form is of a sort that in HSE06 is almost never as stable as charge +1, except in Ga-rich films with no In.", "r²SCAN": 0.0}, {"member": "cell 8, site 152", "note": "Its form is of a sort that in HSE06 is almost never as stable as charge +1, except in Ga-rich films with no In.", "r²SCAN": 0.0}, {"member": "cell 8, site 99", "note": "Its form is shallow in r²SCAN, and may ionise in a larger cell. Its form leaves a lasting rearrangement of the film. Its form lies over another that a wider search found at its site. Its form is of a sort that in HSE06 is almost never as stable as charge +1, except in Ga-rich films with no In.", "r²SCAN": 1.0}, {"member": "cell 8, site 99, from a later search", "note": "Its form is shallow in r²SCAN, and may ionise in a larger cell. Its form is of a sort that in HSE06 is almost never as stable as charge +1, except in Ga-rich films with no In.", "r²SCAN": 0.0}]}, {"quantity": "the change from the perfect film in the mean initial-state shift of the O within 4 Å of the defect at charge +1, in eV", "methods_and_checks": ["Plane-wave PAW DFT in VASP 6.6.1, with the potentials In_d, Ga_d_GW, Zn, O and H, at 450 eV, in a periodic amorphous cell of about 72 metal atoms, made self-consistent at the one k-point (¼, ¼, ¼). Each run begins with a rough one in PBEsol, which in a charged cell gives a BRMIX warning, as it starts from neutral atoms. Every run is a single point at a structure that r²SCAN relaxed in our DFT code, in a cell that a learned potential had quenched. A defect's structure is a minimum from a search about one site. It needn't be the lowest there, nor its charge the stable one. The cell has one defect for about 100 O, and a uniform background cancels any charge. Its O are matched to the perfect film's by the least movement, which also names any vacant site, and a distance from the defect is from the nearest of that site and its H. r²SCAN and LAK are meta-GGAs, and HSE06 is a screened hybrid. A shift is a core electron's binding energy, as XPS sees it, less its element's mean in the perfect cell. An initial-state shift has no hole, and is that of the depth of r²SCAN's 1s level, for the metals too. A shift with the hole comes from the cost in total energy of taking an electron from one atom's O 1s, In 3d, Ga 2p or Zn 2p shell and out of the cell, while the valence electrons relax, without spin, and the atoms and the other core electrons are held. That cost less the 1s level's depth is set against its mean over eight O, or two atoms of that metal, drawn at random from the perfect cell, and the difference is added to the initial-state shift. A defect's cell is aligned with the perfect one on the levels of the half of the atoms that lie furthest from the defect. The atoms described are any hydroxyl's O, the nearest metal to any H on metal and, where electrons are trapped, the nearby metal or pair of metals whose spheres gain most s electrons in r²SCAN. Beside an H, those must also match the metals that hold the electrons in our DFT code. If that leaves no O or no metal, the most changed one is added, which is that within 4 Å whose 1s level the defect moves most, up or down. In, Ga and Zn count as bonded to O within 2.65, 2.35 and 2.5 Å, and to H within 2.45, 2.2 and 2.25, and H to O within 1.3. An initial-state shift can have the wrong sign beside a defect: in our first 450 or so defects, r²SCAN's hole added 0.4 to 1.0 eV at a hydroxyl, and took 0.3 to 1.0 eV from a metal with trapped electrons, 0.2 ± 0.1 from a hydride's metal and 0.1 ± 0.2 from an O beside a vacancy. Beside a charged defect that was alone, with no free carriers, the shifts would be roughly 0.2 eV higher for each positive charge and lower for each negative one, which can be 100% of them, and that isn't added. The few drawn atoms leave the zero of the shifts with a hole unsure by about 0.04 eV, or 8% of a shift of 0.5 eV. In five defects' cells, a cutoff of 600 eV or four k-points moved r²SCAN's shifts by at most 0.01 eV, or 2% of their mean size. Between gases, such shifts were within about 5% of those of PySCF with all electrons, though each metal had only two or three gases. No larger cell was tried, and no second code has repeated a film. Against hydroxyls' measured O 1s shifts in eight crystalline hydroxides and oxyhydroxides, r²SCAN's were 14% (0.16 eV) off on average, mostly too small, which passes our bar of 25%. LAK's and HSE06's were 12% off. In amorphous InGaZnO₄, ZnGa₂O₄ and ZnAl₂O₄, seven separations of O 1s from a metal's line, less the same in that metal's own oxide, were 92% (0.23 eV) off in r²SCAN, which misses that bar, though the sources themselves scatter by 0.1 to 0.3 eV. The shifts of metal–metal bonds in GaSe and InSe had the right sign and were 33% too small, but are too few for a test. No shift at a vacancy or a hydride was checked."], "members": [{"member": "cell 1, site 100", "r²SCAN": 0.09}, {"member": "cell 1, site 143", "r²SCAN": 0.15}, {"member": "cell 1, site 149", "r²SCAN": 0.03}, {"member": "cell 2, site 110", "r²SCAN": 0.25}, {"member": "cell 2, site 127", "note": "Its form leaves a lasting rearrangement of the film.", "r²SCAN": 0.04}, {"member": "cell 2, site 135", "r²SCAN": 0.21}, {"member": "cell 3, site 119", "r²SCAN": 0.03}, {"member": "cell 3, site 133", "r²SCAN": 0.3}, {"member": "cell 3, site 135", "note": "Its form leaves a lasting rearrangement of the film.", "r²SCAN": 0.15}, {"member": "cell 4, site 149", "note": "Its form leaves a lasting rearrangement of the film. Its form lies over another that a wider search found at its site.", "r²SCAN": -0.1}, {"member": "cell 4, site 166", "r²SCAN": 0.31}, {"member": "cell 4, site 97", "note": "Its form lies over another that a wider search found at its site."}, {"member": "cell 5, site 116", "r²SCAN": 0.18}, {"member": "cell 5, site 150", "r²SCAN": 0.36}, {"member": "cell 5, site 161"}, {"member": "cell 6, site 102", "note": "Its form lies over another that a wider search found at its site."}, {"member": "cell 6, site 164", "r²SCAN": 0.21}, {"member": "cell 6, site 84", "r²SCAN": 0.13}, {"member": "cell 7, site 130", "r²SCAN": 0.03}, {"member": "cell 7, site 148", "r²SCAN": 0.2}, {"member": "cell 7, site 149", "r²SCAN": 0.08}, {"member": "cell 8, site 141", "r²SCAN": 0.22}, {"member": "cell 8, site 152", "r²SCAN": 0.14}, {"member": "cell 8, site 99", "r²SCAN": 0.2}]}, {"quantity": "the change from the perfect film in the number of the cell's O with an initial-state shift of over +0.8 eV at charge +1", "methods_and_checks": ["Plane-wave PAW DFT in VASP 6.6.1, with the potentials In_d, Ga_d_GW, Zn, O and H, at 450 eV, in a periodic amorphous cell of about 72 metal atoms, made self-consistent at the one k-point (¼, ¼, ¼). Each run begins with a rough one in PBEsol, which in a charged cell gives a BRMIX warning, as it starts from neutral atoms. Every run is a single point at a structure that r²SCAN relaxed in our DFT code, in a cell that a learned potential had quenched. A defect's structure is a minimum from a search about one site. It needn't be the lowest there, nor its charge the stable one. The cell has one defect for about 100 O, and a uniform background cancels any charge. Its O are matched to the perfect film's by the least movement, which also names any vacant site, and a distance from the defect is from the nearest of that site and its H. r²SCAN and LAK are meta-GGAs, and HSE06 is a screened hybrid. A shift is a core electron's binding energy, as XPS sees it, less its element's mean in the perfect cell. An initial-state shift has no hole, and is that of the depth of r²SCAN's 1s level, for the metals too. A shift with the hole comes from the cost in total energy of taking an electron from one atom's O 1s, In 3d, Ga 2p or Zn 2p shell and out of the cell, while the valence electrons relax, without spin, and the atoms and the other core electrons are held. That cost less the 1s level's depth is set against its mean over eight O, or two atoms of that metal, drawn at random from the perfect cell, and the difference is added to the initial-state shift. A defect's cell is aligned with the perfect one on the levels of the half of the atoms that lie furthest from the defect. The atoms described are any hydroxyl's O, the nearest metal to any H on metal and, where electrons are trapped, the nearby metal or pair of metals whose spheres gain most s electrons in r²SCAN. Beside an H, those must also match the metals that hold the electrons in our DFT code. If that leaves no O or no metal, the most changed one is added, which is that within 4 Å whose 1s level the defect moves most, up or down. In, Ga and Zn count as bonded to O within 2.65, 2.35 and 2.5 Å, and to H within 2.45, 2.2 and 2.25, and H to O within 1.3. An initial-state shift can have the wrong sign beside a defect: in our first 450 or so defects, r²SCAN's hole added 0.4 to 1.0 eV at a hydroxyl, and took 0.3 to 1.0 eV from a metal with trapped electrons, 0.2 ± 0.1 from a hydride's metal and 0.1 ± 0.2 from an O beside a vacancy. Beside a charged defect that was alone, with no free carriers, the shifts would be roughly 0.2 eV higher for each positive charge and lower for each negative one, which can be 100% of them, and that isn't added. The few drawn atoms leave the zero of the shifts with a hole unsure by about 0.04 eV, or 8% of a shift of 0.5 eV. In five defects' cells, a cutoff of 600 eV or four k-points moved r²SCAN's shifts by at most 0.01 eV, or 2% of their mean size. Between gases, such shifts were within about 5% of those of PySCF with all electrons, though each metal had only two or three gases. No larger cell was tried, and no second code has repeated a film. Against hydroxyls' measured O 1s shifts in eight crystalline hydroxides and oxyhydroxides, r²SCAN's were 14% (0.16 eV) off on average, mostly too small, which passes our bar of 25%. LAK's and HSE06's were 12% off. In amorphous InGaZnO₄, ZnGa₂O₄ and ZnAl₂O₄, seven separations of O 1s from a metal's line, less the same in that metal's own oxide, were 92% (0.23 eV) off in r²SCAN, which misses that bar, though the sources themselves scatter by 0.1 to 0.3 eV. The shifts of metal–metal bonds in GaSe and InSe had the right sign and were 33% too small, but are too few for a test. No shift at a vacancy or a hydride was checked."], "members": [{"member": "cell 1, site 100", "r²SCAN": 5.0}, {"member": "cell 1, site 143", "r²SCAN": 2.0}, {"member": "cell 1, site 149", "r²SCAN": -1.0}, {"member": "cell 2, site 110", "r²SCAN": 2.0}, {"member": "cell 2, site 127", "note": "Its form leaves a lasting rearrangement of the film.", "r²SCAN": 0.0}, {"member": "cell 2, site 135", "r²SCAN": 1.0}, {"member": "cell 3, site 119", "r²SCAN": 0.0}, {"member": "cell 3, site 133", "r²SCAN": 0.0}, {"member": "cell 3, site 135", "note": "Its form leaves a lasting rearrangement of the film.", "r²SCAN": 1.0}, {"member": "cell 4, site 149", "note": "Its form leaves a lasting rearrangement of the film. Its form lies over another that a wider search found at its site.", "r²SCAN": -1.0}, {"member": "cell 4, site 166", "r²SCAN": 1.0}, {"member": "cell 4, site 97", "note": "Its form lies over another that a wider search found at its site.", "r²SCAN": 3.0}, {"member": "cell 5, site 116", "r²SCAN": 2.0}, {"member": "cell 5, site 150", "r²SCAN": 4.0}, {"member": "cell 5, site 161", "r²SCAN": 2.0}, {"member": "cell 6, site 102", "note": "Its form lies over another that a wider search found at its site.", "r²SCAN": 0.0}, {"member": "cell 6, site 164", "r²SCAN": 2.0}, {"member": "cell 6, site 84", "r²SCAN": 1.0}, {"member": "cell 7, site 130", "r²SCAN": 1.0}, {"member": "cell 7, site 148", "r²SCAN": 2.0}, {"member": "cell 7, site 149", "r²SCAN": 1.0}, {"member": "cell 8, site 141", "r²SCAN": 0.0}, {"member": "cell 8, site 152", "r²SCAN": 1.0}, {"member": "cell 8, site 99", "r²SCAN": 2.0}]}, {"quantity": "the Ga 2p shift of the nearest metal to an H on metal at charge −1 (with two electrons trapped on metals), with the hole, in eV", "methods_and_checks": ["Plane-wave PAW DFT in VASP 6.6.1, with the potentials In_d, Ga_d_GW, Zn, O and H, at 450 eV, in a periodic amorphous cell of about 72 metal atoms, made self-consistent at the one k-point (¼, ¼, ¼). Each run begins with a rough one in PBEsol, which in a charged cell gives a BRMIX warning, as it starts from neutral atoms. Every run is a single point at a structure that r²SCAN relaxed in our DFT code, in a cell that a learned potential had quenched. A defect's structure is a minimum from a search about one site. It needn't be the lowest there, nor its charge the stable one. The cell has one defect for about 100 O, and a uniform background cancels any charge. Its O are matched to the perfect film's by the least movement, which also names any vacant site, and a distance from the defect is from the nearest of that site and its H. r²SCAN and LAK are meta-GGAs, and HSE06 is a screened hybrid. A shift is a core electron's binding energy, as XPS sees it, less its element's mean in the perfect cell. An initial-state shift has no hole, and is that of the depth of r²SCAN's 1s level, for the metals too. A shift with the hole comes from the cost in total energy of taking an electron from one atom's O 1s, In 3d, Ga 2p or Zn 2p shell and out of the cell, while the valence electrons relax, without spin, and the atoms and the other core electrons are held. That cost less the 1s level's depth is set against its mean over eight O, or two atoms of that metal, drawn at random from the perfect cell, and the difference is added to the initial-state shift. A defect's cell is aligned with the perfect one on the levels of the half of the atoms that lie furthest from the defect. The atoms described are any hydroxyl's O, the nearest metal to any H on metal and, where electrons are trapped, the nearby metal or pair of metals whose spheres gain most s electrons in r²SCAN. Beside an H, those must also match the metals that hold the electrons in our DFT code. If that leaves no O or no metal, the most changed one is added, which is that within 4 Å whose 1s level the defect moves most, up or down. In, Ga and Zn count as bonded to O within 2.65, 2.35 and 2.5 Å, and to H within 2.45, 2.2 and 2.25, and H to O within 1.3. An initial-state shift can have the wrong sign beside a defect: in our first 450 or so defects, r²SCAN's hole added 0.4 to 1.0 eV at a hydroxyl, and took 0.3 to 1.0 eV from a metal with trapped electrons, 0.2 ± 0.1 from a hydride's metal and 0.1 ± 0.2 from an O beside a vacancy. Beside a charged defect that was alone, with no free carriers, the shifts would be roughly 0.2 eV higher for each positive charge and lower for each negative one, which can be 100% of them, and that isn't added. The few drawn atoms leave the zero of the shifts with a hole unsure by about 0.04 eV, or 8% of a shift of 0.5 eV. In five defects' cells, a cutoff of 600 eV or four k-points moved r²SCAN's shifts by at most 0.01 eV, or 2% of their mean size. Between gases, such shifts were within about 5% of those of PySCF with all electrons, though each metal had only two or three gases. No larger cell was tried, and no second code has repeated a film. Against hydroxyls' measured O 1s shifts in eight crystalline hydroxides and oxyhydroxides, r²SCAN's were 14% (0.16 eV) off on average, mostly too small, which passes our bar of 25%. LAK's and HSE06's were 12% off. In amorphous InGaZnO₄, ZnGa₂O₄ and ZnAl₂O₄, seven separations of O 1s from a metal's line, less the same in that metal's own oxide, were 92% (0.23 eV) off in r²SCAN, which misses that bar, though the sources themselves scatter by 0.1 to 0.3 eV. The shifts of metal–metal bonds in GaSe and InSe had the right sign and were 33% too small, but are too few for a test. No shift at a vacancy or a hydride was checked."], "members": [{"member": "cell 1, site 100, Ga 26 (4 O and 1 H)", "note": "Its form is shallow in r²SCAN, and may ionise in a larger cell. Its form lies over another that a wider search found at its site. Its form is of a sort that in HSE06 is almost never as stable as charge +1, except in Ga-rich films with no In.", "r²SCAN": -0.17, "LAK": -0.1, "HSE06": -0.2}, {"member": "cell 2, site 127, Ga 36 (3 O and 1 H)", "note": "Its form is of a sort that in HSE06 is almost never as stable as charge +1, except in Ga-rich films with no In.", "r²SCAN": -0.29, "HSE06": -0.31}, {"member": "cell 2, site 135, Ga 38 (3 O and 1 H)", "note": "Its form is of a sort that in HSE06 is almost never as stable as charge +1, except in Ga-rich films with no In.", "LAK": 0.6, "HSE06": 0.65}, {"member": "cell 3, site 133, Ga 40 (3 O and 1 H)", "note": "Its form is of a sort that in HSE06 is almost never as stable as charge +1, except in Ga-rich films with no In.", "r²SCAN": -0.23}, {"member": "cell 3, site 135, Ga 45 (3 O and 1 H)", "note": "Its form is shallow in r²SCAN, and may ionise in a larger cell. Its form lies over another that a wider search found at its site. Its form is of a sort that in HSE06 is almost never as stable as charge +1, except in Ga-rich films with no In.", "r²SCAN": 0.2, "LAK": 0.19, "HSE06": 0.2}, {"member": "cell 4, site 149, Ga 35 (3 O and 1 H)", "note": "Its form is of a sort that in HSE06 is almost never as stable as charge +1, except in Ga-rich films with no In.", "r²SCAN": -0.02, "LAK": -0.02, "HSE06": -0.05}, {"member": "cell 4, site 166, Ga 43 (3 O and 1 H)", "note": "Its form is shallow in r²SCAN, and may ionise in a larger cell. Its form lies over another that a wider search found at its site. Its form is of a sort that in HSE06 is almost never as stable as charge +1, except in Ga-rich films with no In.", "r²SCAN": 0.09, "LAK": 0.07, "HSE06": 0.07}, {"member": "cell 5, site 150, Ga 28 (3 O and 1 H)", "note": "Its form is shallow in r²SCAN, and may ionise in a larger cell. Its form is of a sort that in HSE06 is almost never as stable as charge +1, except in Ga-rich films with no In.", "r²SCAN": -0.32}, {"member": "cell 5, site 161, Ga 41 (3 O and 1 H)", "note": "Its form is of a sort that in HSE06 is almost never as stable as charge +1, except in Ga-rich films with no In.", "r²SCAN": -0.09, "LAK": -0.11}, {"note": "Its form is shallow in r²SCAN, and may ionise in a larger cell. Its form leaves a lasting rearrangement of the film. Its form is of a sort that in HSE06 is almost never as stable as charge +1, except in Ga-rich films with no In.", "r²SCAN": -0.23, "LAK": -0.22, "HSE06": -0.25}, {"member": "cell 6, site 84, Ga 35 (3 O and 1 H)", "note": "Its form lies over another that a wider search found at its site. Its form is of a sort that in HSE06 is almost never as stable as charge +1, except in Ga-rich films with no In.", "LAK": -0.36}, {"member": "cell 7, site 130, Ga 39 (3 O and 1 H)", "note": "Its form is shallow in r²SCAN, and may ionise in a larger cell. Its form is of a sort that in HSE06 is almost never as stable as charge +1, except in Ga-rich films with no In.", "r²SCAN": 0.01, "LAK": 0.03, "HSE06": -0.03}, {"member": "cell 7, site 148, Ga 44 (3 O and 1 H)", "note": "Its form is shallow in r²SCAN, and may ionise in a larger cell. Its form lies over another that a wider search found at its site. Its form is of a sort that in HSE06 is almost never as stable as charge +1, except in Ga-rich films with no In.", "LAK": -0.27}, {"member": "cell 7, site 149, Ga 28 (3 O and 1 H)", "note": "Its form is of a sort that in HSE06 is almost never as stable as charge +1, except in Ga-rich films with no In.", "r²SCAN": -0.57, "LAK": -0.58, "HSE06": -0.64}, {"note": "Its form is shallow in r²SCAN, and may ionise in a larger cell. Its form is of a sort that in HSE06 is almost never as stable as charge +1, except in Ga-rich films with no In.", "r²SCAN": -0.04, "LAK": -0.01, "HSE06": -0.08}, {"member": "cell 8, site 99, Ga 42 (3 O and 1 H)", "note": "Its form is shallow in r²SCAN, and may ionise in a larger cell. Its form leaves a lasting rearrangement of the film. Its form lies over another that a wider search found at its site. Its form is of a sort that in HSE06 is almost never as stable as charge +1, except in Ga-rich films with no In.", "r²SCAN": -0.26, "LAK": -0.23, "HSE06": -0.29}, {"member": "cell 8, site 99, from a later search, Ga 42 (3 O and 1 H)", "note": "Its form is shallow in r²SCAN, and may ionise in a larger cell. Its form is of a sort that in HSE06 is almost never as stable as charge +1, except in Ga-rich films with no In.", "r²SCAN": 0.1, "HSE06": 0.09}]}, {"quantity": "the Ga 2p shift of a metal with a share of the trapped electrons at charge −1 (with two electrons trapped on metals), with the hole, in eV", "methods_and_checks": ["Plane-wave PAW DFT in VASP 6.6.1, with the potentials In_d, Ga_d_GW, Zn, O and H, at 450 eV, in a periodic amorphous cell of about 72 metal atoms, made self-consistent at the one k-point (¼, ¼, ¼). Each run begins with a rough one in PBEsol, which in a charged cell gives a BRMIX warning, as it starts from neutral atoms. Every run is a single point at a structure that r²SCAN relaxed in our DFT code, in a cell that a learned potential had quenched. A defect's structure is a minimum from a search about one site. It needn't be the lowest there, nor its charge the stable one. The cell has one defect for about 100 O, and a uniform background cancels any charge. Its O are matched to the perfect film's by the least movement, which also names any vacant site, and a distance from the defect is from the nearest of that site and its H. r²SCAN and LAK are meta-GGAs, and HSE06 is a screened hybrid. A shift is a core electron's binding energy, as XPS sees it, less its element's mean in the perfect cell. An initial-state shift has no hole, and is that of the depth of r²SCAN's 1s level, for the metals too. A shift with the hole comes from the cost in total energy of taking an electron from one atom's O 1s, In 3d, Ga 2p or Zn 2p shell and out of the cell, while the valence electrons relax, without spin, and the atoms and the other core electrons are held. That cost less the 1s level's depth is set against its mean over eight O, or two atoms of that metal, drawn at random from the perfect cell, and the difference is added to the initial-state shift. A defect's cell is aligned with the perfect one on the levels of the half of the atoms that lie furthest from the defect. The atoms described are any hydroxyl's O, the nearest metal to any H on metal and, where electrons are trapped, the nearby metal or pair of metals whose spheres gain most s electrons in r²SCAN. Beside an H, those must also match the metals that hold the electrons in our DFT code. If that leaves no O or no metal, the most changed one is added, which is that within 4 Å whose 1s level the defect moves most, up or down. In, Ga and Zn count as bonded to O within 2.65, 2.35 and 2.5 Å, and to H within 2.45, 2.2 and 2.25, and H to O within 1.3. An initial-state shift can have the wrong sign beside a defect: in our first 450 or so defects, r²SCAN's hole added 0.4 to 1.0 eV at a hydroxyl, and took 0.3 to 1.0 eV from a metal with trapped electrons, 0.2 ± 0.1 from a hydride's metal and 0.1 ± 0.2 from an O beside a vacancy. Beside a charged defect that was alone, with no free carriers, the shifts would be roughly 0.2 eV higher for each positive charge and lower for each negative one, which can be 100% of them, and that isn't added. The few drawn atoms leave the zero of the shifts with a hole unsure by about 0.04 eV, or 8% of a shift of 0.5 eV. In five defects' cells, a cutoff of 600 eV or four k-points moved r²SCAN's shifts by at most 0.01 eV, or 2% of their mean size. Between gases, such shifts were within about 5% of those of PySCF with all electrons, though each metal had only two or three gases. No larger cell was tried, and no second code has repeated a film. Against hydroxyls' measured O 1s shifts in eight crystalline hydroxides and oxyhydroxides, r²SCAN's were 14% (0.16 eV) off on average, mostly too small, which passes our bar of 25%. LAK's and HSE06's were 12% off. In amorphous InGaZnO₄, ZnGa₂O₄ and ZnAl₂O₄, seven separations of O 1s from a metal's line, less the same in that metal's own oxide, were 92% (0.23 eV) off in r²SCAN, which misses that bar, though the sources themselves scatter by 0.1 to 0.3 eV. The shifts of metal–metal bonds in GaSe and InSe had the right sign and were 33% too small, but are too few for a test. No shift at a vacancy or a hydride was checked."], "members": [{"member": "cell 1, site 100, Ga 45 (3 O)", "note": "Its form is shallow in r²SCAN, and may ionise in a larger cell. Its form lies over another that a wider search found at its site. Its form is of a sort that in HSE06 is almost never as stable as charge +1, except in Ga-rich films with no In.", "r²SCAN": -0.99, "LAK": -1.06, "HSE06": -1.12}, {"member": "cell 2, site 110, Ga 40 (3 O)", "note": "Its form is of a sort that in HSE06 is almost never as stable as charge +1, except in Ga-rich films with no In. Its form relaxes to another structure in HSE06.", "r²SCAN": -0.7, "LAK": -0.73, "HSE06": -0.69}, {"member": "cell 2, site 127, Ga 46 (2 O)", "note": "Its form is of a sort that in HSE06 is almost never as stable as charge +1, except in Ga-rich films with no In.", "r²SCAN": -0.03, "LAK": -0.02, "HSE06": 0.0}, {"member": "cell 3, site 133, Ga 33 (3 O)", "note": "Its form is of a sort that in HSE06 is almost never as stable as charge +1, except in Ga-rich films with no In.", "r²SCAN": -0.65, "LAK": -0.66, "HSE06": -0.7}, {"member": "cell 4, site 166, Ga 47 (3 O)", "note": "Its form is shallow in r²SCAN, and may ionise in a larger cell. Its form lies over another that a wider search found at its site. Its form is of a sort that in HSE06 is almost never as stable as charge +1, except in Ga-rich films with no In.", "r²SCAN": -0.94, "LAK": -0.97, "HSE06": -1.07}], "agreement": {"margin": 0.05, "all methods": {"on_each_member's_sign": {"agree": 4, "disagree": 0, "too_close_to_tell": 1}, "on_each_pair's_order": {"agree": 8, "disagree": 0, "too_close_to_tell": 2}}, "LAK against r²SCAN": {"on_each_member's_sign": {"agree": 4, "disagree": 0, "too_close_to_tell": 1}, "on_each_pair's_order": {"agree": 8, "disagree": 0, "too_close_to_tell": 2}, "mean_difference": -0.026, "mean_absolute_difference_as_percent_of_the_mean_size": 4.5, "mean_absolute_difference_in_changes_between_members_as_percent_of_their_mean_size": 8.1}, "HSE06 against r²SCAN": {"on_each_member's_sign": {"agree": 4, "disagree": 0, "too_close_to_tell": 1}, "on_each_pair's_order": {"agree": 8, "disagree": 0, "too_close_to_tell": 2}, "mean_difference": -0.054, "mean_absolute_difference_as_percent_of_the_mean_size": 10.6, "mean_absolute_difference_in_changes_between_members_as_percent_of_their_mean_size": 20.8}}}, {"quantity": "the In 3d shift of a metal with a share of the trapped electrons at charge −1 (with two electrons trapped on metals), with the hole, in eV", "methods_and_checks": ["Plane-wave PAW DFT in VASP 6.6.1, with the potentials In_d, Ga_d_GW, Zn, O and H, at 450 eV, in a periodic amorphous cell of about 72 metal atoms, made self-consistent at the one k-point (¼, ¼, ¼). Each run begins with a rough one in PBEsol, which in a charged cell gives a BRMIX warning, as it starts from neutral atoms. Every run is a single point at a structure that r²SCAN relaxed in our DFT code, in a cell that a learned potential had quenched. A defect's structure is a minimum from a search about one site. It needn't be the lowest there, nor its charge the stable one. The cell has one defect for about 100 O, and a uniform background cancels any charge. Its O are matched to the perfect film's by the least movement, which also names any vacant site, and a distance from the defect is from the nearest of that site and its H. r²SCAN and LAK are meta-GGAs, and HSE06 is a screened hybrid. A shift is a core electron's binding energy, as XPS sees it, less its element's mean in the perfect cell. An initial-state shift has no hole, and is that of the depth of r²SCAN's 1s level, for the metals too. A shift with the hole comes from the cost in total energy of taking an electron from one atom's O 1s, In 3d, Ga 2p or Zn 2p shell and out of the cell, while the valence electrons relax, without spin, and the atoms and the other core electrons are held. That cost less the 1s level's depth is set against its mean over eight O, or two atoms of that metal, drawn at random from the perfect cell, and the difference is added to the initial-state shift. A defect's cell is aligned with the perfect one on the levels of the half of the atoms that lie furthest from the defect. The atoms described are any hydroxyl's O, the nearest metal to any H on metal and, where electrons are trapped, the nearby metal or pair of metals whose spheres gain most s electrons in r²SCAN. Beside an H, those must also match the metals that hold the electrons in our DFT code. If that leaves no O or no metal, the most changed one is added, which is that within 4 Å whose 1s level the defect moves most, up or down. In, Ga and Zn count as bonded to O within 2.65, 2.35 and 2.5 Å, and to H within 2.45, 2.2 and 2.25, and H to O within 1.3. An initial-state shift can have the wrong sign beside a defect: in our first 450 or so defects, r²SCAN's hole added 0.4 to 1.0 eV at a hydroxyl, and took 0.3 to 1.0 eV from a metal with trapped electrons, 0.2 ± 0.1 from a hydride's metal and 0.1 ± 0.2 from an O beside a vacancy. Beside a charged defect that was alone, with no free carriers, the shifts would be roughly 0.2 eV higher for each positive charge and lower for each negative one, which can be 100% of them, and that isn't added. The few drawn atoms leave the zero of the shifts with a hole unsure by about 0.04 eV, or 8% of a shift of 0.5 eV. In five defects' cells, a cutoff of 600 eV or four k-points moved r²SCAN's shifts by at most 0.01 eV, or 2% of their mean size. Between gases, such shifts were within about 5% of those of PySCF with all electrons, though each metal had only two or three gases. No larger cell was tried, and no second code has repeated a film. Against hydroxyls' measured O 1s shifts in eight crystalline hydroxides and oxyhydroxides, r²SCAN's were 14% (0.16 eV) off on average, mostly too small, which passes our bar of 25%. LAK's and HSE06's were 12% off. In amorphous InGaZnO₄, ZnGa₂O₄ and ZnAl₂O₄, seven separations of O 1s from a metal's line, less the same in that metal's own oxide, were 92% (0.23 eV) off in r²SCAN, which misses that bar, though the sources themselves scatter by 0.1 to 0.3 eV. The shifts of metal–metal bonds in GaSe and InSe had the right sign and were 33% too small, but are too few for a test. No shift at a vacancy or a hydride was checked."], "members": [{"member": "cell 1, site 100, In 8 (4 O)", "note": "Its form is shallow in r²SCAN, and may ionise in a larger cell. Its form lies over another that a wider search found at its site. Its form is of a sort that in HSE06 is almost never as stable as charge +1, except in Ga-rich films with no In.", "r²SCAN": -1.0, "LAK": -1.0, "HSE06": -1.18}, {"member": "cell 1, site 143, In 22 (2 O)", "note": "Its form is of a sort that in HSE06 is almost never as stable as charge +1, except in Ga-rich films with no In.", "LAK": 0.21, "HSE06": 0.11}, {"member": "cell 1, site 149, In 1 (3 O)", "note": "Its form is of a sort that in HSE06 is almost never as stable as charge +1, except in Ga-rich films with no In.", "LAK": -0.4}, {"member": "cell 1, site 149, In 17 (5 O)", "note": "Its form is of a sort that in HSE06 is almost never as stable as charge +1, except in Ga-rich films with no In.", "r²SCAN": -0.3, "LAK": -0.29}, {"member": "cell 2, site 110, In 15 (4 O)", "note": "Its form is of a sort that in HSE06 is almost never as stable as charge +1, except in Ga-rich films with no In. Its form relaxes to another structure in HSE06.", "r²SCAN": 0.09, "LAK": 0.11, "HSE06": 0.09}, {"member": "cell 2, site 127, In 16 (4 O)", "note": "Its form is of a sort that in HSE06 is almost never as stable as charge +1, except in Ga-rich films with no In.", "r²SCAN": -0.13, "LAK": -0.17, "HSE06": -0.14}, {"member": "cell 2, site 135, In 22 (2 O)", "note": "Its form is of a sort that in HSE06 is almost never as stable as charge +1, except in Ga-rich films with no In.", "r²SCAN": -0.33, "HSE06": -0.33}, {"member": "cell 3, site 119, In 15 (4 O)", "note": "Its form is shallow in r²SCAN, and may ionise in a larger cell. Its form is of a sort that in HSE06 is almost never as stable as charge +1, except in Ga-rich films with no In.", "r²SCAN": -0.91, "LAK": -0.88, "HSE06": -1.05}, {"member": "cell 3, site 133, In 17 (4 O)", "note": "Its form is of a sort that in HSE06 is almost never as stable as charge +1, except in Ga-rich films with no In.", "HSE06": -0.67}, {"member": "cell 3, site 135, In 0 (2 O)", "note": "Its form is shallow in r²SCAN, and may ionise in a larger cell. Its form lies over another that a wider search found at its site. Its form is of a sort that in HSE06 is almost never as stable as charge +1, except in Ga-rich films with no In.", "r²SCAN": -0.91, "LAK": -0.84, "HSE06": -1.03}, {"member": "cell 4, site 149, In 17 (4 O)", "note": "Its form is of a sort that in HSE06 is almost never as stable as charge +1, except in Ga-rich films with no In.", "LAK": -0.44}, {"member": "cell 4, site 97, In 13 (3 O)", "note": "Its form is of a sort that in HSE06 is almost never as stable as charge +1, except in Ga-rich films with no In.", "r²SCAN": 0.0, "LAK": 0.01, "HSE06": -0.01}, {"member": "cell 4, site 97, In 18 (3 O)", "note": "Its form is of a sort that in HSE06 is almost never as stable as charge +1, except in Ga-rich films with no In.", "r²SCAN": -0.08, "LAK": -0.09, "HSE06": -0.1}, {"member": "cell 5, site 116, In 16 (4 O)", "note": "Its form is shallow in r²SCAN, and may ionise in a larger cell. Its form lies over another that a wider search found at its site. Its form is of a sort that in HSE06 is almost never as stable as charge +1, except in Ga-rich films with no In.", "r²SCAN": -0.97, "LAK": -0.97, "HSE06": -1.05}, {"member": "cell 5, site 116, In 4 (4 O)", "note": "Its form is shallow in r²SCAN, and may ionise in a larger cell. Its form lies over another that a wider search found at its site. Its form is of a sort that in HSE06 is almost never as stable as charge +1, except in Ga-rich films with no In.", "r²SCAN": -0.85, "LAK": -0.89, "HSE06": -0.93}, {"member": "cell 5, site 116, from a later search, In 15 (5 O)", "note": "Its form is shallow in r²SCAN, and may ionise in a larger cell. Its form is of a sort that in HSE06 is almost never as stable as charge +1, except in Ga-rich films with no In.", "LAK": -0.48}, {"member": "cell 5, site 116, from a later search, In 16 (3 O and 1 H)", "note": "Its form is shallow in r²SCAN, and may ionise in a larger cell. Its form is of a sort that in HSE06 is almost never as stable as charge +1, except in Ga-rich films with no In.", "r²SCAN": -0.77, "LAK": -0.76, "HSE06": -0.83}, {"member": "cell 5, site 150, In 17 (3 O)", "note": "Its form is shallow in r²SCAN, and may ionise in a larger cell. Its form is of a sort that in HSE06 is almost never as stable as charge +1, except in Ga-rich films with no In.", "r²SCAN": -1.29, "LAK": -1.24, "HSE06": -1.42}, {"member": "cell 5, site 161, In 19 (2 O)", "note": "Its form is of a sort that in HSE06 is almost never as stable as charge +1, except in Ga-rich films with no In.", "r²SCAN": -0.11, "LAK": -0.06, "HSE06": -0.14}, {"note": "Its form is shallow in r²SCAN, and may ionise in a larger cell. Its form leaves a lasting rearrangement of the film. Its form is of a sort that in HSE06 is almost never as stable as charge +1, except in Ga-rich films with no In.", "r²SCAN": -1.05, "LAK": -0.98, "HSE06": -1.15}, {"member": "cell 6, site 164, In 13 (4 O)", "note": "Its form is shallow in r²SCAN, and may ionise in a larger cell. Its form is of a sort that in HSE06 is almost never as stable as charge +1, except in Ga-rich films with no In.", "r²SCAN": -0.76, "LAK": -0.76, "HSE06": -0.86}, {"member": "cell 6, site 164, In 2 (4 O)", "note": "Its form is shallow in r²SCAN, and may ionise in a larger cell. Its form is of a sort that in HSE06 is almost never as stable as charge +1, except in Ga-rich films with no In.", "r²SCAN": -1.07, "LAK": -1.08, "HSE06": -1.21}, {"member": "cell 7, site 130, In 18 (3 O)", "note": "Its form is shallow in r²SCAN, and may ionise in a larger cell. Its form is of a sort that in HSE06 is almost never as stable as charge +1, except in Ga-rich films with no In.", "r²SCAN": -0.65, "HSE06": -0.75}, {"member": "cell 7, site 148, In 17 (3 O)", "note": "Its form is shallow in r²SCAN, and may ionise in a larger cell. Its form lies over another that a wider search found at its site. Its form is of a sort that in HSE06 is almost never as stable as charge +1, except in Ga-rich films with no In.", "r²SCAN": -1.16, "LAK": -1.12, "HSE06": -1.31}, {"member": "cell 7, site 149, In 15 (3 O)", "note": "Its form is of a sort that in HSE06 is almost never as stable as charge +1, except in Ga-rich films with no In.", "r²SCAN": -0.41, "HSE06": -0.48}, {"note": "Its form is shallow in r²SCAN, and may ionise in a larger cell. Its form is of a sort that in HSE06 is almost never as stable as charge +1, except in Ga-rich films with no In.", "r²SCAN": -1.32, "LAK": -1.2, "HSE06": -1.47}, {"member": "cell 8, site 152, In 11 (2 O)", "note": "Its form is of a sort that in HSE06 is almost never as stable as charge +1, except in Ga-rich films with no In.", "LAK": -0.07, "HSE06": -0.1}, {"member": "cell 8, site 99, In 16 (3 O)", "note": "Its form is shallow in r²SCAN, and may ionise in a larger cell. Its form leaves a lasting rearrangement of the film. Its form lies over another that a wider search found at its site. Its form is of a sort that in HSE06 is almost never as stable as charge +1, except in Ga-rich films with no In.", "r²SCAN": -0.75, "LAK": -0.68, "HSE06": -0.85}, {"member": "cell 8, site 99, from a later search, In 16 (3 O)", "note": "Its form is shallow in r²SCAN, and may ionise in a larger cell. Its form is of a sort that in HSE06 is almost never as stable as charge +1, except in Ga-rich films with no In.", "HSE06": -0.5}, {"member": "cell 8, site 99, from a later search, In 6 (5 O)", "note": "Its form is shallow in r²SCAN, and may ionise in a larger cell. Its form is of a sort that in HSE06 is almost never as stable as charge +1, except in Ga-rich films with no In."}]}, {"quantity": "the O 1s shift of the most changed O within 4 Å at charge −1 (with two electrons trapped on metals), with the hole, in eV", "methods_and_checks": ["Plane-wave PAW DFT in VASP 6.6.1, with the potentials In_d, Ga_d_GW, Zn, O and H, at 450 eV, in a periodic amorphous cell of about 72 metal atoms, made self-consistent at the one k-point (¼, ¼, ¼). Each run begins with a rough one in PBEsol, which in a charged cell gives a BRMIX warning, as it starts from neutral atoms. Every run is a single point at a structure that r²SCAN relaxed in our DFT code, in a cell that a learned potential had quenched. A defect's structure is a minimum from a search about one site. It needn't be the lowest there, nor its charge the stable one. The cell has one defect for about 100 O, and a uniform background cancels any charge. Its O are matched to the perfect film's by the least movement, which also names any vacant site, and a distance from the defect is from the nearest of that site and its H. r²SCAN and LAK are meta-GGAs, and HSE06 is a screened hybrid. A shift is a core electron's binding energy, as XPS sees it, less its element's mean in the perfect cell. An initial-state shift has no hole, and is that of the depth of r²SCAN's 1s level, for the metals too. A shift with the hole comes from the cost in total energy of taking an electron from one atom's O 1s, In 3d, Ga 2p or Zn 2p shell and out of the cell, while the valence electrons relax, without spin, and the atoms and the other core electrons are held. That cost less the 1s level's depth is set against its mean over eight O, or two atoms of that metal, drawn at random from the perfect cell, and the difference is added to the initial-state shift. A defect's cell is aligned with the perfect one on the levels of the half of the atoms that lie furthest from the defect. The atoms described are any hydroxyl's O, the nearest metal to any H on metal and, where electrons are trapped, the nearby metal or pair of metals whose spheres gain most s electrons in r²SCAN. Beside an H, those must also match the metals that hold the electrons in our DFT code. If that leaves no O or no metal, the most changed one is added, which is that within 4 Å whose 1s level the defect moves most, up or down. In, Ga and Zn count as bonded to O within 2.65, 2.35 and 2.5 Å, and to H within 2.45, 2.2 and 2.25, and H to O within 1.3. An initial-state shift can have the wrong sign beside a defect: in our first 450 or so defects, r²SCAN's hole added 0.4 to 1.0 eV at a hydroxyl, and took 0.3 to 1.0 eV from a metal with trapped electrons, 0.2 ± 0.1 from a hydride's metal and 0.1 ± 0.2 from an O beside a vacancy. Beside a charged defect that was alone, with no free carriers, the shifts would be roughly 0.2 eV higher for each positive charge and lower for each negative one, which can be 100% of them, and that isn't added. The few drawn atoms leave the zero of the shifts with a hole unsure by about 0.04 eV, or 8% of a shift of 0.5 eV. In five defects' cells, a cutoff of 600 eV or four k-points moved r²SCAN's shifts by at most 0.01 eV, or 2% of their mean size. Between gases, such shifts were within about 5% of those of PySCF with all electrons, though each metal had only two or three gases. No larger cell was tried, and no second code has repeated a film. Against hydroxyls' measured O 1s shifts in eight crystalline hydroxides and oxyhydroxides, r²SCAN's were 14% (0.16 eV) off on average, mostly too small, which passes our bar of 25%. LAK's and HSE06's were 12% off. In amorphous InGaZnO₄, ZnGa₂O₄ and ZnAl₂O₄, seven separations of O 1s from a metal's line, less the same in that metal's own oxide, were 92% (0.23 eV) off in r²SCAN, which misses that bar, though the sources themselves scatter by 0.1 to 0.3 eV. The shifts of metal–metal bonds in GaSe and InSe had the right sign and were 33% too small, but are too few for a test. No shift at a vacancy or a hydride was checked."], "members": [{"member": "cell 1, site 100, O 79 (In2Ga)", "note": "Its form is shallow in r²SCAN, and may ionise in a larger cell. Its form lies over another that a wider search found at its site. Its form is of a sort that in HSE06 is almost never as stable as charge +1, except in Ga-rich films with no In.", "r²SCAN": -0.26, "HSE06": -0.25}, {"member": "cell 1, site 143, O 82 (InGaZn)", "note": "Its form is of a sort that in HSE06 is almost never as stable as charge +1, except in Ga-rich films with no In.", "r²SCAN": -0.83, "LAK": -0.82, "HSE06": -0.86}, {"member": "cell 1, site 149, O 152 (In3Zn)", "note": "Its form is of a sort that in HSE06 is almost never as stable as charge +1, except in Ga-rich films with no In.", "r²SCAN": -0.84, "LAK": -0.86, "HSE06": -0.92}, {"member": "cell 2, site 110, O 123 (InGaZn)", "note": "Its form is of a sort that in HSE06 is almost never as stable as charge +1, except in Ga-rich films with no In. Its form relaxes to another structure in HSE06.", "r²SCAN": -0.64, "LAK": -0.65, "HSE06": -0.68}, {"member": "cell 2, site 127, O 100 (InZn2)", "note": "Its form is of a sort that in HSE06 is almost never as stable as charge +1, except in Ga-rich films with no In.", "r²SCAN": -0.58, "LAK": -0.6, "HSE06": -0.64}, {"member": "cell 2, site 135, O 120 (GaZn2)", "note": "Its form is of a sort that in HSE06 is almost never as stable as charge +1, except in Ga-rich films with no In.", "r²SCAN": -0.09, "HSE06": -0.13}, {"member": "cell 3, site 119, O 85 (In2Zn2)", "note": "Its form is shallow in r²SCAN, and may ionise in a larger cell. Its form is of a sort that in HSE06 is almost never as stable as charge +1, except in Ga-rich films with no In.", "r²SCAN": 0.18, "LAK": 0.18, "HSE06": 0.22}, {"member": "cell 3, site 133, O 129 (In2GaZn)", "note": "Its form is of a sort that in HSE06 is almost never as stable as charge +1, except in Ga-rich films with no In.", "HSE06": -0.39}, {"member": "cell 3, site 135, O 103 (In2Zn)", "note": "Its form is shallow in r²SCAN, and may ionise in a larger cell. Its form lies over another that a wider search found at its site. Its form is of a sort that in HSE06 is almost never as stable as charge +1, except in Ga-rich films with no In.", "r²SCAN": -1.1, "LAK": -1.12, "HSE06": -1.2}, {"member": "cell 4, site 149, O 152 (InZn2)", "note": "Its form is of a sort that in HSE06 is almost never as stable as charge +1, except in Ga-rich films with no In.", "r²SCAN": -0.96, "LAK": -0.95, "HSE06": -1.03}, {"member": "cell 4, site 166, O 80 (GaZn2)", "note": "Its form is shallow in r²SCAN, and may ionise in a larger cell. Its form lies over another that a wider search found at its site. Its form is of a sort that in HSE06 is almost never as stable as charge +1, except in Ga-rich films with no In.", "r²SCAN": -0.85, "LAK": -0.87, "HSE06": -0.97}, {"member": "cell 4, site 97, O 76 (Ga2Zn)", "note": "Its form is of a sort that in HSE06 is almost never as stable as charge +1, except in Ga-rich films with no In.", "r²SCAN": -0.08, "LAK": -0.09}, {"member": "cell 5, site 116, O 104 (GaZn2)", "note": "Its form is shallow in r²SCAN, and may ionise in a larger cell. Its form lies over another that a wider search found at its site. Its form is of a sort that in HSE06 is almost never as stable as charge +1, except in Ga-rich films with no In.", "r²SCAN": -0.63, "LAK": -0.71, "HSE06": -0.69}, {"member": "cell 5, site 116, from a later search, O 125 (In2GaZn)", "note": "Its form is shallow in r²SCAN, and may ionise in a larger cell. Its form is of a sort that in HSE06 is almost never as stable as charge +1, except in Ga-rich films with no In.", "LAK": -0.57}, {"member": "cell 5, site 150, O 95 (In2Zn)", "note": "Its form is shallow in r²SCAN, and may ionise in a larger cell. Its form is of a sort that in HSE06 is almost never as stable as charge +1, except in Ga-rich films with no In.", "r²SCAN": -1.35, "LAK": -1.37, "HSE06": -1.44}, {"member": "cell 5, site 161, O 155 (InGaZn)", "note": "Its form is of a sort that in HSE06 is almost never as stable as charge +1, except in Ga-rich films with no In.", "r²SCAN": -0.48, "HSE06": -0.52}, {"note": "Its form is shallow in r²SCAN, and may ionise in a larger cell. Its form leaves a lasting rearrangement of the film. Its form is of a sort that in HSE06 is almost never as stable as charge +1, except in Ga-rich films with no In.", "r²SCAN": -1.39, "LAK": -1.4, "HSE06": -1.5}, {"member": "cell 6, site 164, O 157 (In3)", "note": "Its form is shallow in r²SCAN, and may ionise in a larger cell. Its form is of a sort that in HSE06 is almost never as stable as charge +1, except in Ga-rich films with no In.", "r²SCAN": -1.27, "LAK": -1.28, "HSE06": -1.33}, {"member": "cell 6, site 84, O 159 (InGaZn)", "note": "Its form lies over another that a wider search found at its site. Its form is of a sort that in HSE06 is almost never as stable as charge +1, except in Ga-rich films with no In.", "r²SCAN": -0.59, "HSE06": -0.63}, {"member": "cell 7, site 130, O 158 (InGaZn)", "note": "Its form is shallow in r²SCAN, and may ionise in a larger cell. Its form is of a sort that in HSE06 is almost never as stable as charge +1, except in Ga-rich films with no In.", "r²SCAN": -0.32, "LAK": -0.32}, {"member": "cell 7, site 148, O 164 (In2Ga)", "note": "Its form is shallow in r²SCAN, and may ionise in a larger cell. Its form lies over another that a wider search found at its site. Its form is of a sort that in HSE06 is almost never as stable as charge +1, except in Ga-rich films with no In.", "LAK": -0.64, "HSE06": -0.67}, {"member": "cell 7, site 149, O 128 (InZn3)", "note": "Its form is of a sort that in HSE06 is almost never as stable as charge +1, except in Ga-rich films with no In.", "LAK": -0.32}, {"note": "Its form is shallow in r²SCAN, and may ionise in a larger cell. Its form is of a sort that in HSE06 is almost never as stable as charge +1, except in Ga-rich films with no In.", "r²SCAN": -0.89, "LAK": -0.86, "HSE06": -1.0}, {"member": "cell 8, site 152, O 86 (In2GaZn)", "note": "Its form is of a sort that in HSE06 is almost never as stable as charge +1, except in Ga-rich films with no In.", "r²SCAN": -0.58, "LAK": -0.58}, {"member": "cell 8, site 99, O 78 (Ga2)", "note": "Its form is shallow in r²SCAN, and may ionise in a larger cell. Its form leaves a lasting rearrangement of the film. Its form lies over another that a wider search found at its site. Its form is of a sort that in HSE06 is almost never as stable as charge +1, except in Ga-rich films with no In.", "r²SCAN": -0.62, "LAK": -0.59, "HSE06": -0.63}, {"note": "Its form is shallow in r²SCAN, and may ionise in a larger cell. Its form is of a sort that in HSE06 is almost never as stable as charge +1, except in Ga-rich films with no In."}]}, {"quantity": "the O 1s shift of the most changed O within 4 Å at charge +1, with the hole, in eV", "methods_and_checks": ["Plane-wave PAW DFT in VASP 6.6.1, with the potentials In_d, Ga_d_GW, Zn, O and H, at 450 eV, in a periodic amorphous cell of about 72 metal atoms, made self-consistent at the one k-point (¼, ¼, ¼). Each run begins with a rough one in PBEsol, which in a charged cell gives a BRMIX warning, as it starts from neutral atoms. Every run is a single point at a structure that r²SCAN relaxed in our DFT code, in a cell that a learned potential had quenched. A defect's structure is a minimum from a search about one site. It needn't be the lowest there, nor its charge the stable one. The cell has one defect for about 100 O, and a uniform background cancels any charge. Its O are matched to the perfect film's by the least movement, which also names any vacant site, and a distance from the defect is from the nearest of that site and its H. r²SCAN and LAK are meta-GGAs, and HSE06 is a screened hybrid. A shift is a core electron's binding energy, as XPS sees it, less its element's mean in the perfect cell. An initial-state shift has no hole, and is that of the depth of r²SCAN's 1s level, for the metals too. A shift with the hole comes from the cost in total energy of taking an electron from one atom's O 1s, In 3d, Ga 2p or Zn 2p shell and out of the cell, while the valence electrons relax, without spin, and the atoms and the other core electrons are held. That cost less the 1s level's depth is set against its mean over eight O, or two atoms of that metal, drawn at random from the perfect cell, and the difference is added to the initial-state shift. A defect's cell is aligned with the perfect one on the levels of the half of the atoms that lie furthest from the defect. The atoms described are any hydroxyl's O, the nearest metal to any H on metal and, where electrons are trapped, the nearby metal or pair of metals whose spheres gain most s electrons in r²SCAN. Beside an H, those must also match the metals that hold the electrons in our DFT code. If that leaves no O or no metal, the most changed one is added, which is that within 4 Å whose 1s level the defect moves most, up or down. In, Ga and Zn count as bonded to O within 2.65, 2.35 and 2.5 Å, and to H within 2.45, 2.2 and 2.25, and H to O within 1.3. An initial-state shift can have the wrong sign beside a defect: in our first 450 or so defects, r²SCAN's hole added 0.4 to 1.0 eV at a hydroxyl, and took 0.3 to 1.0 eV from a metal with trapped electrons, 0.2 ± 0.1 from a hydride's metal and 0.1 ± 0.2 from an O beside a vacancy. Beside a charged defect that was alone, with no free carriers, the shifts would be roughly 0.2 eV higher for each positive charge and lower for each negative one, which can be 100% of them, and that isn't added. The few drawn atoms leave the zero of the shifts with a hole unsure by about 0.04 eV, or 8% of a shift of 0.5 eV. In five defects' cells, a cutoff of 600 eV or four k-points moved r²SCAN's shifts by at most 0.01 eV, or 2% of their mean size. Between gases, such shifts were within about 5% of those of PySCF with all electrons, though each metal had only two or three gases. No larger cell was tried, and no second code has repeated a film. Against hydroxyls' measured O 1s shifts in eight crystalline hydroxides and oxyhydroxides, r²SCAN's were 14% (0.16 eV) off on average, mostly too small, which passes our bar of 25%. LAK's and HSE06's were 12% off. In amorphous InGaZnO₄, ZnGa₂O₄ and ZnAl₂O₄, seven separations of O 1s from a metal's line, less the same in that metal's own oxide, were 92% (0.23 eV) off in r²SCAN, which misses that bar, though the sources themselves scatter by 0.1 to 0.3 eV. The shifts of metal–metal bonds in GaSe and InSe had the right sign and were 33% too small, but are too few for a test. No shift at a vacancy or a hydride was checked."], "members": [{"member": "cell 1, site 100, O 79 (In2GaZn)", "r²SCAN": 0.8, "LAK": 0.83, "HSE06": 0.85}, {"member": "cell 1, site 143, O 161 (In2Zn)", "r²SCAN": -0.07, "LAK": -0.08, "HSE06": -0.08}, {"member": "cell 1, site 149, O 147 (InZn2)", "r²SCAN": 0.11, "LAK": 0.08, "HSE06": 0.08}, {"member": "cell 2, site 110, O 161 (In3Ga)", "r²SCAN": 0.64, "LAK": 0.65, "HSE06": 0.7}, {"member": "cell 2, site 127, O 166 (InGaZn)", "note": "Its form leaves a lasting rearrangement of the film.", "r²SCAN": -0.29, "LAK": -0.29, "HSE06": -0.31}, {"member": "cell 2, site 135, O 138 (InZn3)", "r²SCAN": 0.29, "LAK": 0.25}, {"member": "cell 3, site 119, O 85 (In2Zn2)", "r²SCAN": 0.04, "LAK": 0.04, "HSE06": 0.06}, {"member": "cell 3, site 133, O 129 (In2GaZn)", "LAK": 0.57, "HSE06": 0.59}, {"member": "cell 3, site 135, O 128 (InGaZn)", "note": "Its form leaves a lasting rearrangement of the film.", "r²SCAN": -0.14, "LAK": -0.1, "HSE06": -0.11}, {"member": "cell 4, site 149, O 85 (In2Ga)", "note": "Its form leaves a lasting rearrangement of the film. Its form lies over another that a wider search found at its site.", "r²SCAN": 0.09, "HSE06": 0.1}, {"member": "cell 4, site 166, O 139 (InGaZn)", "r²SCAN": 0.23, "LAK": 0.23, "HSE06": 0.23}, {"member": "cell 4, site 97, O 89 (InGaZn)", "note": "Its form lies over another that a wider search found at its site.", "LAK": 0.4}, {"member": "cell 5, site 116, O 127 (In3)", "r²SCAN": -0.29, "LAK": -0.32}, {"member": "cell 5, site 150, O 133 (In2GaZn)", "r²SCAN": 0.57, "LAK": 0.58}, {"member": "cell 5, site 161, O 113 (In2Ga)", "r²SCAN": 0.57, "HSE06": 0.64}, {"note": "Its form lies over another that a wider search found at its site."}, {"member": "cell 6, site 164, O 125 (In2Zn)", "r²SCAN": -0.07, "LAK": -0.05, "HSE06": -0.06}, {"member": "cell 6, site 84, O 115 (InGa2)", "HSE06": 0.59}, {"member": "cell 7, site 130, O 112 (In3)", "r²SCAN": -0.11, "LAK": -0.11, "HSE06": -0.08}, {"member": "cell 7, site 148, O 78 (Ga2Zn2)", "r²SCAN": 0.83, "LAK": 0.83, "HSE06": 0.87}, {"member": "cell 7, site 149, O 128 (InZn3)", "LAK": 0.27}, {"HSE06": 0.37}, {"member": "cell 8, site 152, O 97 (InZn3)", "r²SCAN": -0.2, "LAK": -0.23, "HSE06": -0.23}, {"r²SCAN": 0.73, "LAK": 0.78, "HSE06": 0.79}]}, {"quantity": "the Zn 2p shift of the nearest metal to an H on metal at charge +1, with the hole, in eV", "methods_and_checks": ["Plane-wave PAW DFT in VASP 6.6.1, with the potentials In_d, Ga_d_GW, Zn, O and H, at 450 eV, in a periodic amorphous cell of about 72 metal atoms, made self-consistent at the one k-point (¼, ¼, ¼). Each run begins with a rough one in PBEsol, which in a charged cell gives a BRMIX warning, as it starts from neutral atoms. Every run is a single point at a structure that r²SCAN relaxed in our DFT code, in a cell that a learned potential had quenched. A defect's structure is a minimum from a search about one site. It needn't be the lowest there, nor its charge the stable one. The cell has one defect for about 100 O, and a uniform background cancels any charge. Its O are matched to the perfect film's by the least movement, which also names any vacant site, and a distance from the defect is from the nearest of that site and its H. r²SCAN and LAK are meta-GGAs, and HSE06 is a screened hybrid. A shift is a core electron's binding energy, as XPS sees it, less its element's mean in the perfect cell. An initial-state shift has no hole, and is that of the depth of r²SCAN's 1s level, for the metals too. A shift with the hole comes from the cost in total energy of taking an electron from one atom's O 1s, In 3d, Ga 2p or Zn 2p shell and out of the cell, while the valence electrons relax, without spin, and the atoms and the other core electrons are held. That cost less the 1s level's depth is set against its mean over eight O, or two atoms of that metal, drawn at random from the perfect cell, and the difference is added to the initial-state shift. A defect's cell is aligned with the perfect one on the levels of the half of the atoms that lie furthest from the defect. The atoms described are any hydroxyl's O, the nearest metal to any H on metal and, where electrons are trapped, the nearby metal or pair of metals whose spheres gain most s electrons in r²SCAN. Beside an H, those must also match the metals that hold the electrons in our DFT code. If that leaves no O or no metal, the most changed one is added, which is that within 4 Å whose 1s level the defect moves most, up or down. In, Ga and Zn count as bonded to O within 2.65, 2.35 and 2.5 Å, and to H within 2.45, 2.2 and 2.25, and H to O within 1.3. An initial-state shift can have the wrong sign beside a defect: in our first 450 or so defects, r²SCAN's hole added 0.4 to 1.0 eV at a hydroxyl, and took 0.3 to 1.0 eV from a metal with trapped electrons, 0.2 ± 0.1 from a hydride's metal and 0.1 ± 0.2 from an O beside a vacancy. Beside a charged defect that was alone, with no free carriers, the shifts would be roughly 0.2 eV higher for each positive charge and lower for each negative one, which can be 100% of them, and that isn't added. The few drawn atoms leave the zero of the shifts with a hole unsure by about 0.04 eV, or 8% of a shift of 0.5 eV. In five defects' cells, a cutoff of 600 eV or four k-points moved r²SCAN's shifts by at most 0.01 eV, or 2% of their mean size. Between gases, such shifts were within about 5% of those of PySCF with all electrons, though each metal had only two or three gases. No larger cell was tried, and no second code has repeated a film. Against hydroxyls' measured O 1s shifts in eight crystalline hydroxides and oxyhydroxides, r²SCAN's were 14% (0.16 eV) off on average, mostly too small, which passes our bar of 25%. LAK's and HSE06's were 12% off. In amorphous InGaZnO₄, ZnGa₂O₄ and ZnAl₂O₄, seven separations of O 1s from a metal's line, less the same in that metal's own oxide, were 92% (0.23 eV) off in r²SCAN, which misses that bar, though the sources themselves scatter by 0.1 to 0.3 eV. The shifts of metal–metal bonds in GaSe and InSe had the right sign and were 33% too small, but are too few for a test. No shift at a vacancy or a hydride was checked."], "members": [{"member": "cell 1, site 100, Zn 53 (3 O and 1 H)", "r²SCAN": 0.39, "HSE06": 0.41}, {"member": "cell 3, site 119, Zn 69 (3 O and 1 H)", "r²SCAN": -0.02, "LAK": -0.03, "HSE06": -0.03}, {"member": "cell 7, site 149, Zn 57 (3 O and 1 H)", "r²SCAN": 0.22, "LAK": 0.21}, {"member": "cell 8, site 152, Zn 52 (3 O and 1 H)", "r²SCAN": 0.6, "HSE06": 0.58}]}, {"quantity": "the In 3d shift of the nearest metal to an H on metal at charge −1 (with two electrons trapped on metals), with the hole, in eV", "methods_and_checks": ["Plane-wave PAW DFT in VASP 6.6.1, with the potentials In_d, Ga_d_GW, Zn, O and H, at 450 eV, in a periodic amorphous cell of about 72 metal atoms, made self-consistent at the one k-point (¼, ¼, ¼). Each run begins with a rough one in PBEsol, which in a charged cell gives a BRMIX warning, as it starts from neutral atoms. Every run is a single point at a structure that r²SCAN relaxed in our DFT code, in a cell that a learned potential had quenched. A defect's structure is a minimum from a search about one site. It needn't be the lowest there, nor its charge the stable one. The cell has one defect for about 100 O, and a uniform background cancels any charge. Its O are matched to the perfect film's by the least movement, which also names any vacant site, and a distance from the defect is from the nearest of that site and its H. r²SCAN and LAK are meta-GGAs, and HSE06 is a screened hybrid. A shift is a core electron's binding energy, as XPS sees it, less its element's mean in the perfect cell. An initial-state shift has no hole, and is that of the depth of r²SCAN's 1s level, for the metals too. A shift with the hole comes from the cost in total energy of taking an electron from one atom's O 1s, In 3d, Ga 2p or Zn 2p shell and out of the cell, while the valence electrons relax, without spin, and the atoms and the other core electrons are held. That cost less the 1s level's depth is set against its mean over eight O, or two atoms of that metal, drawn at random from the perfect cell, and the difference is added to the initial-state shift. A defect's cell is aligned with the perfect one on the levels of the half of the atoms that lie furthest from the defect. The atoms described are any hydroxyl's O, the nearest metal to any H on metal and, where electrons are trapped, the nearby metal or pair of metals whose spheres gain most s electrons in r²SCAN. Beside an H, those must also match the metals that hold the electrons in our DFT code. If that leaves no O or no metal, the most changed one is added, which is that within 4 Å whose 1s level the defect moves most, up or down. In, Ga and Zn count as bonded to O within 2.65, 2.35 and 2.5 Å, and to H within 2.45, 2.2 and 2.25, and H to O within 1.3. An initial-state shift can have the wrong sign beside a defect: in our first 450 or so defects, r²SCAN's hole added 0.4 to 1.0 eV at a hydroxyl, and took 0.3 to 1.0 eV from a metal with trapped electrons, 0.2 ± 0.1 from a hydride's metal and 0.1 ± 0.2 from an O beside a vacancy. Beside a charged defect that was alone, with no free carriers, the shifts would be roughly 0.2 eV higher for each positive charge and lower for each negative one, which can be 100% of them, and that isn't added. The few drawn atoms leave the zero of the shifts with a hole unsure by about 0.04 eV, or 8% of a shift of 0.5 eV. In five defects' cells, a cutoff of 600 eV or four k-points moved r²SCAN's shifts by at most 0.01 eV, or 2% of their mean size. Between gases, such shifts were within about 5% of those of PySCF with all electrons, though each metal had only two or three gases. No larger cell was tried, and no second code has repeated a film. Against hydroxyls' measured O 1s shifts in eight crystalline hydroxides and oxyhydroxides, r²SCAN's were 14% (0.16 eV) off on average, mostly too small, which passes our bar of 25%. LAK's and HSE06's were 12% off. In amorphous InGaZnO₄, ZnGa₂O₄ and ZnAl₂O₄, seven separations of O 1s from a metal's line, less the same in that metal's own oxide, were 92% (0.23 eV) off in r²SCAN, which misses that bar, though the sources themselves scatter by 0.1 to 0.3 eV. The shifts of metal–metal bonds in GaSe and InSe had the right sign and were 33% too small, but are too few for a test. No shift at a vacancy or a hydride was checked."], "members": [{"member": "cell 1, site 143, In 14 (4 O and 1 H)", "note": "Its form is of a sort that in HSE06 is almost never as stable as charge +1, except in Ga-rich films with no In.", "LAK": 0.36}, {"member": "cell 2, site 110, In 14 (4 O and 1 H)", "note": "Its form is of a sort that in HSE06 is almost never as stable as charge +1, except in Ga-rich films with no In. Its form relaxes to another structure in HSE06.", "r²SCAN": 0.29, "LAK": 0.29, "HSE06": 0.33}, {"member": "cell 5, site 116, In 15 (4 O and 1 H)", "note": "Its form is shallow in r²SCAN, and may ionise in a larger cell. Its form lies over another that a wider search found at its site. Its form is of a sort that in HSE06 is almost never as stable as charge +1, except in Ga-rich films with no In.", "r²SCAN": -0.39, "LAK": -0.4}, {"member": "cell 6, site 164, In 20 (5 O and 1 H)", "note": "Its form is shallow in r²SCAN, and may ionise in a larger cell. Its form is of a sort that in HSE06 is almost never as stable as charge +1, except in Ga-rich films with no In.", "r²SCAN": 0.07, "HSE06": 0.08}]}, {"quantity": "the In 3d shift of the nearest metal to an H on metal at charge +1, with the hole, in eV", "methods_and_checks": ["Plane-wave PAW DFT in VASP 6.6.1, with the potentials In_d, Ga_d_GW, Zn, O and H, at 450 eV, in a periodic amorphous cell of about 72 metal atoms, made self-consistent at the one k-point (¼, ¼, ¼). Each run begins with a rough one in PBEsol, which in a charged cell gives a BRMIX warning, as it starts from neutral atoms. Every run is a single point at a structure that r²SCAN relaxed in our DFT code, in a cell that a learned potential had quenched. A defect's structure is a minimum from a search about one site. It needn't be the lowest there, nor its charge the stable one. The cell has one defect for about 100 O, and a uniform background cancels any charge. Its O are matched to the perfect film's by the least movement, which also names any vacant site, and a distance from the defect is from the nearest of that site and its H. r²SCAN and LAK are meta-GGAs, and HSE06 is a screened hybrid. A shift is a core electron's binding energy, as XPS sees it, less its element's mean in the perfect cell. An initial-state shift has no hole, and is that of the depth of r²SCAN's 1s level, for the metals too. A shift with the hole comes from the cost in total energy of taking an electron from one atom's O 1s, In 3d, Ga 2p or Zn 2p shell and out of the cell, while the valence electrons relax, without spin, and the atoms and the other core electrons are held. That cost less the 1s level's depth is set against its mean over eight O, or two atoms of that metal, drawn at random from the perfect cell, and the difference is added to the initial-state shift. A defect's cell is aligned with the perfect one on the levels of the half of the atoms that lie furthest from the defect. The atoms described are any hydroxyl's O, the nearest metal to any H on metal and, where electrons are trapped, the nearby metal or pair of metals whose spheres gain most s electrons in r²SCAN. Beside an H, those must also match the metals that hold the electrons in our DFT code. If that leaves no O or no metal, the most changed one is added, which is that within 4 Å whose 1s level the defect moves most, up or down. In, Ga and Zn count as bonded to O within 2.65, 2.35 and 2.5 Å, and to H within 2.45, 2.2 and 2.25, and H to O within 1.3. An initial-state shift can have the wrong sign beside a defect: in our first 450 or so defects, r²SCAN's hole added 0.4 to 1.0 eV at a hydroxyl, and took 0.3 to 1.0 eV from a metal with trapped electrons, 0.2 ± 0.1 from a hydride's metal and 0.1 ± 0.2 from an O beside a vacancy. Beside a charged defect that was alone, with no free carriers, the shifts would be roughly 0.2 eV higher for each positive charge and lower for each negative one, which can be 100% of them, and that isn't added. The few drawn atoms leave the zero of the shifts with a hole unsure by about 0.04 eV, or 8% of a shift of 0.5 eV. In five defects' cells, a cutoff of 600 eV or four k-points moved r²SCAN's shifts by at most 0.01 eV, or 2% of their mean size. Between gases, such shifts were within about 5% of those of PySCF with all electrons, though each metal had only two or three gases. No larger cell was tried, and no second code has repeated a film. Against hydroxyls' measured O 1s shifts in eight crystalline hydroxides and oxyhydroxides, r²SCAN's were 14% (0.16 eV) off on average, mostly too small, which passes our bar of 25%. LAK's and HSE06's were 12% off. In amorphous InGaZnO₄, ZnGa₂O₄ and ZnAl₂O₄, seven separations of O 1s from a metal's line, less the same in that metal's own oxide, were 92% (0.23 eV) off in r²SCAN, which misses that bar, though the sources themselves scatter by 0.1 to 0.3 eV. The shifts of metal–metal bonds in GaSe and InSe had the right sign and were 33% too small, but are too few for a test. No shift at a vacancy or a hydride was checked."], "members": [{"member": "cell 1, site 143, In 14 (4 O and 1 H)", "HSE06": 0.37}, {"member": "cell 1, site 149, In 1 (4 O and 1 H)", "r²SCAN": 0.16, "LAK": 0.17, "HSE06": 0.14}, {"member": "cell 2, site 127, In 16 (4 O and 1 H)", "note": "Its form leaves a lasting rearrangement of the film.", "r²SCAN": 0.09, "LAK": 0.07, "HSE06": 0.09}, {"member": "cell 4, site 97, In 18 (3 O and 1 H)", "note": "Its form lies over another that a wider search found at its site."}, {"member": "cell 5, site 116, In 16 (4 O and 1 H)", "r²SCAN": -0.06, "LAK": -0.07, "HSE06": -0.05}, {"member": "cell 6, site 164, In 20 (5 O and 1 H)"}, {"member": "cell 7, site 148, In 17 (4 O and 1 H)", "r²SCAN": 0.23, "LAK": 0.25, "HSE06": 0.21}]}, {"quantity": "the Zn 2p shift of the nearest metal to an H on metal at charge −1 (with two electrons trapped on metals), with the hole, in eV", "methods_and_checks": ["Plane-wave PAW DFT in VASP 6.6.1, with the potentials In_d, Ga_d_GW, Zn, O and H, at 450 eV, in a periodic amorphous cell of about 72 metal atoms, made self-consistent at the one k-point (¼, ¼, ¼). Each run begins with a rough one in PBEsol, which in a charged cell gives a BRMIX warning, as it starts from neutral atoms. Every run is a single point at a structure that r²SCAN relaxed in our DFT code, in a cell that a learned potential had quenched. A defect's structure is a minimum from a search about one site. It needn't be the lowest there, nor its charge the stable one. The cell has one defect for about 100 O, and a uniform background cancels any charge. Its O are matched to the perfect film's by the least movement, which also names any vacant site, and a distance from the defect is from the nearest of that site and its H. r²SCAN and LAK are meta-GGAs, and HSE06 is a screened hybrid. A shift is a core electron's binding energy, as XPS sees it, less its element's mean in the perfect cell. An initial-state shift has no hole, and is that of the depth of r²SCAN's 1s level, for the metals too. A shift with the hole comes from the cost in total energy of taking an electron from one atom's O 1s, In 3d, Ga 2p or Zn 2p shell and out of the cell, while the valence electrons relax, without spin, and the atoms and the other core electrons are held. That cost less the 1s level's depth is set against its mean over eight O, or two atoms of that metal, drawn at random from the perfect cell, and the difference is added to the initial-state shift. A defect's cell is aligned with the perfect one on the levels of the half of the atoms that lie furthest from the defect. The atoms described are any hydroxyl's O, the nearest metal to any H on metal and, where electrons are trapped, the nearby metal or pair of metals whose spheres gain most s electrons in r²SCAN. Beside an H, those must also match the metals that hold the electrons in our DFT code. If that leaves no O or no metal, the most changed one is added, which is that within 4 Å whose 1s level the defect moves most, up or down. In, Ga and Zn count as bonded to O within 2.65, 2.35 and 2.5 Å, and to H within 2.45, 2.2 and 2.25, and H to O within 1.3. An initial-state shift can have the wrong sign beside a defect: in our first 450 or so defects, r²SCAN's hole added 0.4 to 1.0 eV at a hydroxyl, and took 0.3 to 1.0 eV from a metal with trapped electrons, 0.2 ± 0.1 from a hydride's metal and 0.1 ± 0.2 from an O beside a vacancy. Beside a charged defect that was alone, with no free carriers, the shifts would be roughly 0.2 eV higher for each positive charge and lower for each negative one, which can be 100% of them, and that isn't added. The few drawn atoms leave the zero of the shifts with a hole unsure by about 0.04 eV, or 8% of a shift of 0.5 eV. In five defects' cells, a cutoff of 600 eV or four k-points moved r²SCAN's shifts by at most 0.01 eV, or 2% of their mean size. Between gases, such shifts were within about 5% of those of PySCF with all electrons, though each metal had only two or three gases. No larger cell was tried, and no second code has repeated a film. Against hydroxyls' measured O 1s shifts in eight crystalline hydroxides and oxyhydroxides, r²SCAN's were 14% (0.16 eV) off on average, mostly too small, which passes our bar of 25%. LAK's and HSE06's were 12% off. In amorphous InGaZnO₄, ZnGa₂O₄ and ZnAl₂O₄, seven separations of O 1s from a metal's line, less the same in that metal's own oxide, were 92% (0.23 eV) off in r²SCAN, which misses that bar, though the sources themselves scatter by 0.1 to 0.3 eV. The shifts of metal–metal bonds in GaSe and InSe had the right sign and were 33% too small, but are too few for a test. No shift at a vacancy or a hydride was checked."], "members": [{"member": "cell 1, site 149, Zn 51 (2 O and 1 H)", "note": "Its form is of a sort that in HSE06 is almost never as stable as charge +1, except in Ga-rich films with no In.", "r²SCAN": -0.75, "LAK": -0.8, "HSE06": -0.84}, {"member": "cell 3, site 119, Zn 69 (3 O and 1 H)", "note": "Its form is shallow in r²SCAN, and may ionise in a larger cell. Its form is of a sort that in HSE06 is almost never as stable as charge +1, except in Ga-rich films with no In.", "r²SCAN": 0.1, "LAK": 0.09, "HSE06": 0.1}, {"member": "cell 4, site 97, Zn 71 (3 O and 1 H)", "note": "Its form is of a sort that in HSE06 is almost never as stable as charge +1, except in Ga-rich films with no In.", "r²SCAN": -0.32, "LAK": -0.32, "HSE06": -0.42}, {"member": "cell 5, site 116, from a later search, Zn 71 (3 O and 1 H)", "note": "Its form is shallow in r²SCAN, and may ionise in a larger cell. Its form is of a sort that in HSE06 is almost never as stable as charge +1, except in Ga-rich films with no In.", "r²SCAN": 0.0, "LAK": -0.02, "HSE06": -0.05}, {"member": "cell 8, site 152, Zn 52 (2 O and 1 H)", "note": "Its form is of a sort that in HSE06 is almost never as stable as charge +1, except in Ga-rich films with no In.", "r²SCAN": 0.33, "LAK": 0.27, "HSE06": 0.3}], "agreement": {"margin": 0.05, "all methods": {"on_each_member's_sign": {"agree": 4, "disagree": 0, "too_close_to_tell": 1}, "on_each_pair's_order": {"agree": 10, "disagree": 0}}, "LAK against r²SCAN": {"on_each_member's_sign": {"agree": 4, "disagree": 0, "too_close_to_tell": 1}, "on_each_pair's_order": {"agree": 10, "disagree": 0}, "mean_difference": -0.028, "mean_absolute_difference_as_percent_of_the_mean_size": 9.3, "mean_absolute_difference_in_changes_between_members_as_percent_of_their_mean_size": 6.2}, "HSE06 against r²SCAN": {"on_each_member's_sign": {"agree": 4, "disagree": 0, "too_close_to_tell": 1}, "on_each_pair's_order": {"agree": 10, "disagree": 0}, "mean_difference": -0.054, "mean_absolute_difference_in_changes_between_members_as_percent_of_their_mean_size": 10.1}}}, {"quantity": "the Ga 2p shift of the nearest metal to an H on metal at charge +1, with the hole, in eV", "methods_and_checks": ["Plane-wave PAW DFT in VASP 6.6.1, with the potentials In_d, Ga_d_GW, Zn, O and H, at 450 eV, in a periodic amorphous cell of about 72 metal atoms, made self-consistent at the one k-point (¼, ¼, ¼). Each run begins with a rough one in PBEsol, which in a charged cell gives a BRMIX warning, as it starts from neutral atoms. Every run is a single point at a structure that r²SCAN relaxed in our DFT code, in a cell that a learned potential had quenched. A defect's structure is a minimum from a search about one site. It needn't be the lowest there, nor its charge the stable one. The cell has one defect for about 100 O, and a uniform background cancels any charge. Its O are matched to the perfect film's by the least movement, which also names any vacant site, and a distance from the defect is from the nearest of that site and its H. r²SCAN and LAK are meta-GGAs, and HSE06 is a screened hybrid. A shift is a core electron's binding energy, as XPS sees it, less its element's mean in the perfect cell. An initial-state shift has no hole, and is that of the depth of r²SCAN's 1s level, for the metals too. A shift with the hole comes from the cost in total energy of taking an electron from one atom's O 1s, In 3d, Ga 2p or Zn 2p shell and out of the cell, while the valence electrons relax, without spin, and the atoms and the other core electrons are held. That cost less the 1s level's depth is set against its mean over eight O, or two atoms of that metal, drawn at random from the perfect cell, and the difference is added to the initial-state shift. A defect's cell is aligned with the perfect one on the levels of the half of the atoms that lie furthest from the defect. The atoms described are any hydroxyl's O, the nearest metal to any H on metal and, where electrons are trapped, the nearby metal or pair of metals whose spheres gain most s electrons in r²SCAN. Beside an H, those must also match the metals that hold the electrons in our DFT code. If that leaves no O or no metal, the most changed one is added, which is that within 4 Å whose 1s level the defect moves most, up or down. In, Ga and Zn count as bonded to O within 2.65, 2.35 and 2.5 Å, and to H within 2.45, 2.2 and 2.25, and H to O within 1.3. An initial-state shift can have the wrong sign beside a defect: in our first 450 or so defects, r²SCAN's hole added 0.4 to 1.0 eV at a hydroxyl, and took 0.3 to 1.0 eV from a metal with trapped electrons, 0.2 ± 0.1 from a hydride's metal and 0.1 ± 0.2 from an O beside a vacancy. Beside a charged defect that was alone, with no free carriers, the shifts would be roughly 0.2 eV higher for each positive charge and lower for each negative one, which can be 100% of them, and that isn't added. The few drawn atoms leave the zero of the shifts with a hole unsure by about 0.04 eV, or 8% of a shift of 0.5 eV. In five defects' cells, a cutoff of 600 eV or four k-points moved r²SCAN's shifts by at most 0.01 eV, or 2% of their mean size. Between gases, such shifts were within about 5% of those of PySCF with all electrons, though each metal had only two or three gases. No larger cell was tried, and no second code has repeated a film. Against hydroxyls' measured O 1s shifts in eight crystalline hydroxides and oxyhydroxides, r²SCAN's were 14% (0.16 eV) off on average, mostly too small, which passes our bar of 25%. LAK's and HSE06's were 12% off. In amorphous InGaZnO₄, ZnGa₂O₄ and ZnAl₂O₄, seven separations of O 1s from a metal's line, less the same in that metal's own oxide, were 92% (0.23 eV) off in r²SCAN, which misses that bar, though the sources themselves scatter by 0.1 to 0.3 eV. The shifts of metal–metal bonds in GaSe and InSe had the right sign and were 33% too small, but are too few for a test. No shift at a vacancy or a hydride was checked."], "members": [{"member": "cell 2, site 110, Ga 40 (3 O and 1 H)", "r²SCAN": 0.14, "LAK": 0.14, "HSE06": 0.16}, {"member": "cell 2, site 135, Ga 38 (3 O and 1 H)", "r²SCAN": 0.93, "LAK": 0.94, "HSE06": 1.01}, {"member": "cell 3, site 133, Ga 33 (3 O and 1 H)", "r²SCAN": 0.57, "LAK": 0.58}, {"member": "cell 3, site 135, Ga 45 (3 O and 1 H)", "note": "Its form leaves a lasting rearrangement of the film.", "r²SCAN": -0.09, "LAK": -0.09}, {"member": "cell 4, site 149, Ga 35 (3 O and 1 H)", "note": "Its form leaves a lasting rearrangement of the film. Its form lies over another that a wider search found at its site.", "r²SCAN": 0.48}, {"member": "cell 4, site 166, Ga 43 (3 O and 1 H)", "r²SCAN": 0.39, "HSE06": 0.4}, {"member": "cell 5, site 150, Ga 28 (3 O and 1 H)", "r²SCAN": 0.44, "LAK": 0.44, "HSE06": 0.47}, {"member": "cell 5, site 161, Ga 41 (3 O and 1 H)", "r²SCAN": 0.5, "LAK": 0.5, "HSE06": 0.54}, {"note": "Its form lies over another that a wider search found at its site.", "r²SCAN": -0.1, "LAK": -0.08, "HSE06": -0.09}, {"member": "cell 6, site 84, Ga 35 (3 O and 1 H)", "r²SCAN": 0.18, "LAK": 0.18, "HSE06": 0.18}, {"member": "cell 7, site 130, Ga 39 (4 O and 1 H)", "r²SCAN": -0.1, "LAK": -0.04, "HSE06": -0.14}, {"r²SCAN": 0.45, "LAK": 0.48}, {"member": "cell 8, site 99, Ga 42 (3 O and 1 H)", "HSE06": 0.54}]}, {"quantity": "the Zn 2p shift of a metal with a share of the trapped electrons at charge −1 (with two electrons trapped on metals), with the hole, in eV", "methods_and_checks": ["Plane-wave PAW DFT in VASP 6.6.1, with the potentials In_d, Ga_d_GW, Zn, O and H, at 450 eV, in a periodic amorphous cell of about 72 metal atoms, made self-consistent at the one k-point (¼, ¼, ¼). Each run begins with a rough one in PBEsol, which in a charged cell gives a BRMIX warning, as it starts from neutral atoms. Every run is a single point at a structure that r²SCAN relaxed in our DFT code, in a cell that a learned potential had quenched. A defect's structure is a minimum from a search about one site. It needn't be the lowest there, nor its charge the stable one. The cell has one defect for about 100 O, and a uniform background cancels any charge. Its O are matched to the perfect film's by the least movement, which also names any vacant site, and a distance from the defect is from the nearest of that site and its H. r²SCAN and LAK are meta-GGAs, and HSE06 is a screened hybrid. A shift is a core electron's binding energy, as XPS sees it, less its element's mean in the perfect cell. An initial-state shift has no hole, and is that of the depth of r²SCAN's 1s level, for the metals too. A shift with the hole comes from the cost in total energy of taking an electron from one atom's O 1s, In 3d, Ga 2p or Zn 2p shell and out of the cell, while the valence electrons relax, without spin, and the atoms and the other core electrons are held. That cost less the 1s level's depth is set against its mean over eight O, or two atoms of that metal, drawn at random from the perfect cell, and the difference is added to the initial-state shift. A defect's cell is aligned with the perfect one on the levels of the half of the atoms that lie furthest from the defect. The atoms described are any hydroxyl's O, the nearest metal to any H on metal and, where electrons are trapped, the nearby metal or pair of metals whose spheres gain most s electrons in r²SCAN. Beside an H, those must also match the metals that hold the electrons in our DFT code. If that leaves no O or no metal, the most changed one is added, which is that within 4 Å whose 1s level the defect moves most, up or down. In, Ga and Zn count as bonded to O within 2.65, 2.35 and 2.5 Å, and to H within 2.45, 2.2 and 2.25, and H to O within 1.3. An initial-state shift can have the wrong sign beside a defect: in our first 450 or so defects, r²SCAN's hole added 0.4 to 1.0 eV at a hydroxyl, and took 0.3 to 1.0 eV from a metal with trapped electrons, 0.2 ± 0.1 from a hydride's metal and 0.1 ± 0.2 from an O beside a vacancy. Beside a charged defect that was alone, with no free carriers, the shifts would be roughly 0.2 eV higher for each positive charge and lower for each negative one, which can be 100% of them, and that isn't added. The few drawn atoms leave the zero of the shifts with a hole unsure by about 0.04 eV, or 8% of a shift of 0.5 eV. In five defects' cells, a cutoff of 600 eV or four k-points moved r²SCAN's shifts by at most 0.01 eV, or 2% of their mean size. Between gases, such shifts were within about 5% of those of PySCF with all electrons, though each metal had only two or three gases. No larger cell was tried, and no second code has repeated a film. Against hydroxyls' measured O 1s shifts in eight crystalline hydroxides and oxyhydroxides, r²SCAN's were 14% (0.16 eV) off on average, mostly too small, which passes our bar of 25%. LAK's and HSE06's were 12% off. In amorphous InGaZnO₄, ZnGa₂O₄ and ZnAl₂O₄, seven separations of O 1s from a metal's line, less the same in that metal's own oxide, were 92% (0.23 eV) off in r²SCAN, which misses that bar, though the sources themselves scatter by 0.1 to 0.3 eV. The shifts of metal–metal bonds in GaSe and InSe had the right sign and were 33% too small, but are too few for a test. No shift at a vacancy or a hydride was checked."], "members": [{"member": "cell 4, site 166, Zn 58 (2 O)", "note": "Its form is shallow in r²SCAN, and may ionise in a larger cell. Its form lies over another that a wider search found at its site. Its form is of a sort that in HSE06 is almost never as stable as charge +1, except in Ga-rich films with no In.", "HSE06": -0.33}, {"member": "cell 6, site 84, Zn 53 (1 O)", "note": "Its form lies over another that a wider search found at its site. Its form is of a sort that in HSE06 is almost never as stable as charge +1, except in Ga-rich films with no In.", "r²SCAN": 0.43, "LAK": 0.42, "HSE06": 0.41}, {"member": "cell 6, site 84, Zn 61 (3 O)", "note": "Its form lies over another that a wider search found at its site. Its form is of a sort that in HSE06 is almost never as stable as charge +1, except in Ga-rich films with no In.", "r²SCAN": -0.19, "LAK": -0.18, "HSE06": -0.26}, {"member": "cell 7, site 148, Zn 52 (3 O)", "note": "Its form is shallow in r²SCAN, and may ionise in a larger cell. Its form lies over another that a wider search found at its site. Its form is of a sort that in HSE06 is almost never as stable as charge +1, except in Ga-rich films with no In.", "r²SCAN": -0.87, "LAK": -0.91, "HSE06": -0.98}]}]}